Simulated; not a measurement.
{"material": "Hg in Pd at 450 K", "family": "solutes at the grain boundaries of liners, plugs and other chip metals", "design": {"metal": "Pd", "solute": "Hg", "kelvin": 450}, "subject": "A solute's segregation to high-angle grain boundaries of a metal", "method": "The DFT code: r²SCAN with PAW at 420 eV and Gaussian smearing of 0.2 eV, extrapolated to none, with spin where the host is Co, and a starting spin on solutes that may keep one. One solute lies in a crystal of 96 to 128 atoms, or at one of three high-angle boundaries in a periodic bicrystal of 80 to 112. The learned potential PET-OMat (or PET-MAD, for Ti, and for O and F in Co, Mo and W) picks up to four sites at each, and DFT relaxes them. The boundaries' widths, the harmonic vibrations and the thermal expansion come from such a potential. White and Coghlan's isotherm combines the sites. Each energy is corrected, from DFT's stress, for the strain that the cell would release if the grain could swell or the boundary widen. The boundary's stiffness is the potential's.", "check_against_measurements": {"summary": "No usable free energy of one solute was found measured in any of these metals, so the checks are on others. On fourteen pairs in Cu, Ni, Al, Pt and Nb, the change between two solutes was 0.28 eV off, against 0.46 for predicting no change, and on ten in Fe it was 0.55 against 0.35, mostly since P and S were 1.1 and 0.7 eV too strong, with nearly every large change in the right direction. The measured values were about 0.6 of ours, so the error grows with the strength. Four pairs in hcp metals were checked, which is too few for a verdict. Ca and Y in Mg (−0.37 and −0.25 eV) were near the −0.32 and −0.27 that we derived from single boundaries' profiles (Mouhib 2024, whose own value from the peak is about −0.16, and Robson 2016). Co and Cr in Zr were too strong by 1.2 and 0.5 eV, against tracer diffusion's −0.07 and 0 (Corvalán Moya 2007), and the cause is unchecked. In an as-grown Ru film, which needn't be at equilibrium, one impurity that segregates in our calculation wasn't enriched at the boundaries (Wang and co-workers). Nothing checks the deepest site or the added volume, and the clean boundaries' energies, which the reports print, failed a check against hot metals, by threefold in W and Mo.", "properties": {"free energy of segregation to the boundaries": {"bar": "unchecked", "least_change_taken_as_resolved": "0.7 eV"}}, "failed": {"a clean boundary's energy": "an error in a change of 0.60 in the logarithm, against a bar of 0.30 and 0.50 for predicting no change"}}, "limits": "Three ordered boundaries stand for a polycrystal's. The sites fill independently, so solutes neither attract nor repel one another, beyond their own images 5 to 10 Å away. Whether the solute would dissolve or precipitate isn't tested. A site is set aside if the boundary rebuilds around it and stays so without the solute. In the small cell one grain can slide about 1 Å towards a solute. Such sites are kept, and their number is rough. A solute with no preference comes out near −0.05 eV, since the sites that are counted can make several monolayers. The boundaries in Ti, hcp Co and Au include twins or other boundaries of low energy, since some that are more general rebuild in the potential. r²SCAN in the DFT code gives hcp Co a fault of −75 mJ/m², against a measured 27 (Korner 1983), and magnetises Pd, which is held nonmagnetic here. The causes are unchecked. A solute with spin starts from one state in each cell, and no lower one is sought. In test cells of non-magnetic metals, of which only Cu's had a grain boundary, other starts lowered none by more than 0.13 eV, except Co in Au (0.7 eV). At the twist boundaries of Ti and hcp Co, the k-mesh lacks some of the cell's symmetry along its long axis, which the DFT code may warn of. The effect wasn't measured.", "values": [{"property": "volume that one dissolved atom adds", "value": 4.778, "unit": "Å³"}, {"property": "free energy of segregation to the boundaries", "value": -0.206, "unit": "eV"}, {"property": "segregation energy at the deepest site that was calculated", "value": -0.389, "unit": "eV"}], "free_energy_of_segregation_eV_by_kelvin": {"400": -0.211, "500": -0.202, "600": -0.195, "700": -0.189, "800": -0.186, "900": -0.183}, "report": "Pd is fcc here, with a = 3.908 Å and a bulk modulus of 184 GPa.\nIn the grain, Hg (in place of one Pd, 12 neighbours at 2.80 Å and the next at 3.92) changes the volume by +4.78 Å³, or +32% of one Pd atom's. The learned potential PET-OMat relaxed that cell, and r²SCAN's forces on it were too small to ask for a further step.\nThe energy to move one Hg from the grain to each site, without vibrations, so that a negative one attracts it. The learned potential PET-OMat picked and first relaxed these sites, and r²SCAN in the DFT code relaxed them further wherever its forces asked for that. A site's number names a place in that clean boundary, and is the same for every solute in this metal. Its count can take in other sites that are nearly alike.\n  Σ5(210) tilt, clean 0.96 J/m² at 0 K:\n    -0.39 eV, counted as 5.9 sites/nm² (in place of one Pd, 0.0 Å from site 4, 12 neighbours at 2.87–2.96 Å and the next at 3.86)\n    -0.23 eV, counted as 11.7 sites/nm² (in place of one Pd, 0.2 Å from site 3, 11 neighbours at 2.72–3.05 Å and the next at 3.48)\n    -0.10 eV, counted as 11.7 sites/nm² (in place of one Pd, 0.1 Å from site 2, 10 neighbours at 2.53–2.98 Å and the next at 3.78)\n  Σ9(221) tilt, clean 0.80 J/m² at 0 K:\n    -0.15 eV, counted as 8.7 sites/nm² (in place of one Pd, 0.1 Å from site 5, with like sites only 2.76 Å apart, 12 neighbours at 2.75–3.25 Å and the next at 3.71)\n    -0.13 eV, counted as 8.7 sites/nm² (in place of one Pd, 0.2 Å from site 3, with like sites only 2.76 Å apart, 11 neighbours at 2.64–3.12 Å and the next at 3.68)\n    -0.09 eV, counted as 8.7 sites/nm² (in place of one Pd, 0.1 Å from site 6, with like sites only 2.76 Å apart, 11 neighbours at 2.73–2.93 Å and the next at 3.76)\n  Σ5(100) twist, clean 0.73 J/m² at 0 K:\n    -0.31 eV, counted as 5.2 sites/nm² (in place of one Pd, 0.0 Å from site 2, 12 neighbours at 2.86–2.90 Å and the next at 3.85)\n    -0.16 eV, counted as 21.0 sites/nm² (in place of one Pd, 0.1 Å from site 1, with like sites only 2.55 Å apart, 10 neighbours at 2.61–2.92 Å and the next at 3.38)\n    -0.08 eV, counted as 21.0 sites/nm² (in place of one Pd, 0.0 Å from site 3, with like sites only 2.72 Å apart, 12 neighbours at 2.74–2.89 Å and the next at 3.83)\n    Sites set aside, since the metal stayed rebuilt in the potential once the solute was gone: 1.\nTo the three boundaries together, at 450 K and a quarter of a monolayer, the free energy of segregation is -0.21 eV. It would be -0.25 without the vibrations and thermal expansion, which are the learned potential's, on the structures that it relaxed.", "cells": [{"cell": "clean grain", "k_mesh": [6, 6, 6], "energy_eV": -754458.8097940629, "stress_GPa": [[-0.1881, 0.0, 0.0], [0.0, -0.1881, -0.0], [0.0, -0.0, -0.1881]], "total_site_moment_bohr_magnetons": 0.0, "start_made_by": "the ideal lattice", "start_angstrom": {"symbols": ["Pd", "Pd", "Pd", "Pd", "Pd", "Pd", "Pd", "Pd", "Pd", "Pd", "Pd", "Pd", "Pd", "Pd", "Pd", "Pd", "Pd", "Pd", "Pd", "Pd", "Pd", "Pd", "Pd", "Pd", "Pd", "Pd", "Pd", "Pd", "Pd", "Pd", "Pd", "Pd", "Pd", "Pd", "Pd", "Pd", "Pd", "Pd", "Pd", "Pd", "Pd", "Pd", "Pd", "Pd", "Pd", "Pd", "Pd", "Pd", "Pd", "Pd", "Pd", "Pd", "Pd", "Pd", "Pd", "Pd", "Pd", "Pd", "Pd", "Pd", "Pd", "Pd", "Pd", "Pd", "Pd", "Pd", "Pd", "Pd", "Pd", "Pd", "Pd", "Pd", "Pd", "Pd", "Pd", "Pd", "Pd", "Pd", "Pd", "Pd", "Pd", "Pd", "Pd", "Pd", "Pd", "Pd", "Pd", "Pd", "Pd", "Pd", "Pd", "Pd", "Pd", "Pd", "Pd", "Pd", "Pd", "Pd", "Pd", "Pd", "Pd", "Pd", "Pd", "Pd", "Pd", "Pd", "Pd", "Pd"], "cell": [[11.7243, 0.0, 0.0], [0.0, 11.7243, 0.0], [0.0, 0.0, 11.7243]], "positions": [[0.0, 0.0, 0.0], [0.0, 1.95405, 1.95405], [1.95405, 0.0, 1.95405], [1.95405, 1.95405, 0.0], [0.0, 0.0, 3.9081], [0.0, 1.95405, 5.86215], [1.95405, 0.0, 5.86215], [1.95405, 1.95405, 3.9081], [0.0, 0.0, 7.8162], [0.0, 1.95405, 9.77025], [1.95405, 0.0, 9.77025], [1.95405, 1.95405, 7.8162], [0.0, 3.9081, 0.0], [0.0, 5.86215, 1.95405], [1.95405, 3.9081, 1.95405], [1.95405, 5.86215, 0.0], [0.0, 3.9081, 3.9081], [0.0, 5.86215, 5.86215], [1.95405, 3.9081, 5.86215], [1.95405, 5.86215, 3.9081], [0.0, 3.9081, 7.8162], [0.0, 5.86215, 9.77025], [1.95405, 3.9081, 9.77025], [1.95405, 5.86215, 7.8162], [0.0, 7.8162, 0.0], [0.0, 9.77025, 1.95405], [1.95405, 7.8162, 1.95405], [1.95405, 9.77025, 0.0], [0.0, 7.8162, 3.9081], [0.0, 9.77025, 5.86215], [1.95405, 7.8162, 5.86215], [1.95405, 9.77025, 3.9081], [0.0, 7.8162, 7.8162], [0.0, 9.77025, 9.77025], [1.95405, 7.8162, 9.77025], [1.95405, 9.77025, 7.8162], [3.9081, 0.0, 0.0], [3.9081, 1.95405, 1.95405], [5.86215, 0.0, 1.95405], [5.86215, 1.95405, 0.0], [3.9081, 0.0, 3.9081], [3.9081, 1.95405, 5.86215], [5.86215, 0.0, 5.86215], [5.86215, 1.95405, 3.9081], [3.9081, 0.0, 7.8162], [3.9081, 1.95405, 9.77025], [5.86215, 0.0, 9.77025], [5.86215, 1.95405, 7.8162], [3.9081, 3.9081, 0.0], [3.9081, 5.86215, 1.95405], [5.86215, 3.9081, 1.95405], [5.86215, 5.86215, 0.0], [3.9081, 3.9081, 3.9081], [3.9081, 5.86215, 5.86215], [5.86215, 3.9081, 5.86215], [5.86215, 5.86215, 3.9081], [3.9081, 3.9081, 7.8162], [3.9081, 5.86215, 9.77025], [5.86215, 3.9081, 9.77025], [5.86215, 5.86215, 7.8162], [3.9081, 7.8162, 0.0], [3.9081, 9.77025, 1.95405], [5.86215, 7.8162, 1.95405], [5.86215, 9.77025, 0.0], [3.9081, 7.8162, 3.9081], [3.9081, 9.77025, 5.86215], [5.86215, 7.8162, 5.86215], [5.86215, 9.77025, 3.9081], [3.9081, 7.8162, 7.8162], [3.9081, 9.77025, 9.77025], [5.86215, 7.8162, 9.77025], [5.86215, 9.77025, 7.8162], [7.8162, 0.0, 0.0], [7.8162, 1.95405, 1.95405], [9.77025, 0.0, 1.95405], [9.77025, 1.95405, 0.0], [7.8162, 0.0, 3.9081], [7.8162, 1.95405, 5.86215], [9.77025, 0.0, 5.86215], [9.77025, 1.95405, 3.9081], [7.8162, 0.0, 7.8162], [7.8162, 1.95405, 9.77025], [9.77025, 0.0, 9.77025], [9.77025, 1.95405, 7.8162], [7.8162, 3.9081, 0.0], [7.8162, 5.86215, 1.95405], [9.77025, 3.9081, 1.95405], [9.77025, 5.86215, 0.0], [7.8162, 3.9081, 3.9081], [7.8162, 5.86215, 5.86215], [9.77025, 3.9081, 5.86215], [9.77025, 5.86215, 3.9081], [7.8162, 3.9081, 7.8162], [7.8162, 5.86215, 9.77025], [9.77025, 3.9081, 9.77025], [9.77025, 5.86215, 7.8162], [7.8162, 7.8162, 0.0], [7.8162, 9.77025, 1.95405], [9.77025, 7.8162, 1.95405], [9.77025, 9.77025, 0.0], [7.8162, 7.8162, 3.9081], [7.8162, 9.77025, 5.86215], [9.77025, 7.8162, 5.86215], [9.77025, 9.77025, 3.9081], [7.8162, 7.8162, 7.8162], [7.8162, 9.77025, 9.77025], [9.77025, 7.8162, 9.77025], [9.77025, 9.77025, 7.8162]]}, "relaxed_by_dft_angstrom": {"symbols": ["Pd", "Pd", "Pd", "Pd", "Pd", "Pd", "Pd", "Pd", "Pd", "Pd", "Pd", "Pd", "Pd", "Pd", "Pd", "Pd", "Pd", "Pd", "Pd", "Pd", "Pd", "Pd", "Pd", "Pd", "Pd", "Pd", "Pd", "Pd", "Pd", "Pd", "Pd", "Pd", "Pd", "Pd", "Pd", "Pd", "Pd", "Pd", "Pd", "Pd", "Pd", "Pd", "Pd", "Pd", "Pd", "Pd", "Pd", "Pd", "Pd", "Pd", "Pd", "Pd", "Pd", "Pd", "Pd", "Pd", "Pd", "Pd", "Pd", "Pd", "Pd", "Pd", "Pd", "Pd", "Pd", "Pd", "Pd", "Pd", "Pd", "Pd", "Pd", "Pd", "Pd", "Pd", "Pd", "Pd", "Pd", "Pd", "Pd", "Pd", "Pd", "Pd", "Pd", "Pd", "Pd", "Pd", "Pd", "Pd", "Pd", "Pd", "Pd", "Pd", "Pd", "Pd", "Pd", "Pd", "Pd", "Pd", "Pd", "Pd", "Pd", "Pd", "Pd", "Pd", "Pd", "Pd", "Pd", "Pd"], "cell": [[11.7243, 0.0, 0.0], [0.0, 11.7243, 0.0], [0.0, 0.0, 11.7243]], "positions": [[0.0, 0.0, 0.0], [0.0, 1.95405, 1.95405], [1.95405, 0.0, 1.95405], [1.95405, 1.95405, 0.0], [0.0, 0.0, 3.9081], [0.0, 1.95405, 5.86215], [1.95405, 0.0, 5.86215], [1.95405, 1.95405, 3.9081], [0.0, 0.0, 7.8162], [0.0, 1.95405, 9.77025], [1.95405, 0.0, 9.77025], [1.95405, 1.95405, 7.8162], [0.0, 3.9081, 0.0], [0.0, 5.86215, 1.95405], [1.95405, 3.9081, 1.95405], [1.95405, 5.86215, 0.0], [0.0, 3.9081, 3.9081], [0.0, 5.86215, 5.86215], [1.95405, 3.9081, 5.86215], [1.95405, 5.86215, 3.9081], [0.0, 3.9081, 7.8162], [0.0, 5.86215, 9.77025], [1.95405, 3.9081, 9.77025], [1.95405, 5.86215, 7.8162], [0.0, 7.8162, 0.0], [0.0, 9.77025, 1.95405], [1.95405, 7.8162, 1.95405], [1.95405, 9.77025, 0.0], [0.0, 7.8162, 3.9081], [0.0, 9.77025, 5.86215], [1.95405, 7.8162, 5.86215], [1.95405, 9.77025, 3.9081], [0.0, 7.8162, 7.8162], [0.0, 9.77025, 9.77025], [1.95405, 7.8162, 9.77025], [1.95405, 9.77025, 7.8162], [3.9081, 0.0, 0.0], [3.9081, 1.95405, 1.95405], [5.86215, 0.0, 1.95405], [5.86215, 1.95405, 0.0], [3.9081, 0.0, 3.9081], [3.9081, 1.95405, 5.86215], [5.86215, 0.0, 5.86215], [5.86215, 1.95405, 3.9081], [3.9081, 0.0, 7.8162], [3.9081, 1.95405, 9.77025], [5.86215, 0.0, 9.77025], [5.86215, 1.95405, 7.8162], [3.9081, 3.9081, 0.0], [3.9081, 5.86215, 1.95405], [5.86215, 3.9081, 1.95405], [5.86215, 5.86215, 0.0], [3.9081, 3.9081, 3.9081], [3.9081, 5.86215, 5.86215], [5.86215, 3.9081, 5.86215], [5.86215, 5.86215, 3.9081], [3.9081, 3.9081, 7.8162], [3.9081, 5.86215, 9.77025], [5.86215, 3.9081, 9.77025], [5.86215, 5.86215, 7.8162], [3.9081, 7.8162, 0.0], [3.9081, 9.77025, 1.95405], [5.86215, 7.8162, 1.95405], [5.86215, 9.77025, 0.0], [3.9081, 7.8162, 3.9081], [3.9081, 9.77025, 5.86215], [5.86215, 7.8162, 5.86215], [5.86215, 9.77025, 3.9081], [3.9081, 7.8162, 7.8162], [3.9081, 9.77025, 9.77025], [5.86215, 7.8162, 9.77025], [5.86215, 9.77025, 7.8162], [7.8162, 0.0, 0.0], [7.8162, 1.95405, 1.95405], [9.77025, 0.0, 1.95405], [9.77025, 1.95405, 0.0], [7.8162, 0.0, 3.9081], [7.8162, 1.95405, 5.86215], [9.77025, 0.0, 5.86215], [9.77025, 1.95405, 3.9081], [7.8162, 0.0, 7.8162], [7.8162, 1.95405, 9.77025], [9.77025, 0.0, 9.77025], [9.77025, 1.95405, 7.8162], [7.8162, 3.9081, 0.0], [7.8162, 5.86215, 1.95405], [9.77025, 3.9081, 1.95405], [9.77025, 5.86215, 0.0], [7.8162, 3.9081, 3.9081], [7.8162, 5.86215, 5.86215], [9.77025, 3.9081, 5.86215], [9.77025, 5.86215, 3.9081], [7.8162, 3.9081, 7.8162], [7.8162, 5.86215, 9.77025], [9.77025, 3.9081, 9.77025], [9.77025, 5.86215, 7.8162], [7.8162, 7.8162, 0.0], [7.8162, 9.77025, 1.95405], [9.77025, 7.8162, 1.95405], [9.77025, 9.77025, 0.0], [7.8162, 7.8162, 3.9081], [7.8162, 9.77025, 5.86215], [9.77025, 7.8162, 5.86215], [9.77025, 9.77025, 3.9081], [7.8162, 7.8162, 7.8162], [7.8162, 9.77025, 9.77025], [9.77025, 7.8162, 9.77025], [9.77025, 9.77025, 7.8162]]}}, {"cell": "grain with one Hg", "site": "in place of one Pd, 12 neighbours at 2.80 Å and the next at 3.92", "energy_from_the_grain_eV": 0.0, "k_mesh": [6, 6, 6], "energy_eV": -761301.492222192, "stress_GPa": [[-0.7351, 0.0, -0.0], [0.0, -0.7351, 0.0], [-0.0, 0.0, -0.7351]], "total_site_moment_bohr_magnetons": 0.0, "start_made_by": "relaxation in the learned potential PET-OMat", "start_angstrom": {"symbols": ["Hg", "Pd", "Pd", "Pd", "Pd", "Pd", "Pd", "Pd", "Pd", "Pd", "Pd", "Pd", "Pd", "Pd", "Pd", "Pd", "Pd", "Pd", "Pd", "Pd", "Pd", "Pd", "Pd", "Pd", "Pd", "Pd", "Pd", "Pd", "Pd", "Pd", "Pd", "Pd", "Pd", "Pd", "Pd", "Pd", "Pd", "Pd", "Pd", "Pd", "Pd", "Pd", "Pd", "Pd", "Pd", "Pd", "Pd", "Pd", "Pd", "Pd", "Pd", "Pd", "Pd", "Pd", "Pd", "Pd", "Pd", "Pd", "Pd", "Pd", "Pd", "Pd", "Pd", "Pd", "Pd", "Pd", "Pd", "Pd", "Pd", "Pd", "Pd", "Pd", "Pd", "Pd", "Pd", "Pd", "Pd", "Pd", "Pd", "Pd", "Pd", "Pd", "Pd", "Pd", "Pd", "Pd", "Pd", "Pd", "Pd", "Pd", "Pd", "Pd", "Pd", "Pd", "Pd", "Pd", "Pd", "Pd", "Pd", "Pd", "Pd", "Pd", "Pd", "Pd", "Pd", "Pd", "Pd", "Pd"], "cell": [[11.7243, 0.0, 0.0], [0.0, 11.7243, 0.0], [0.0, 0.0, 11.7243]], "positions": [[0.001142, 0.002503, 0.005775], [0.001142, 1.982152, 1.985424], [1.980791, 0.002503, 1.985424], [1.980791, 1.982152, 0.005775], [0.001142, 0.002503, 3.920777], [0.001142, 1.959708, 5.867925], [1.958347, 0.002503, 5.867925], [1.959273, 1.960635, 3.920421], [0.001142, 0.002503, 7.815073], [0.001142, 1.982152, 9.750426], [1.980791, 0.002503, 9.750426], [1.959273, 1.960635, 7.815429], [0.001142, 3.917505, 0.005775], [0.001142, 5.864653, 1.96298], [1.959273, 3.917149, 1.963907], [1.958347, 5.864653, 0.005775], [0.001142, 3.922102, 3.925374], [0.001142, 5.864653, 5.867925], [1.958992, 3.913352, 5.867925], [1.958992, 5.864653, 3.916624], [0.001142, 3.922102, 7.810476], [0.001142, 5.864653, 9.77287], [1.959273, 3.917149, 9.771943], [1.958992, 5.864653, 7.819226], [0.001142, 7.811801, 0.005775], [0.001142, 9.747154, 1.985424], [1.959273, 7.812157, 1.963907], [1.980791, 9.747154, 0.005775], [0.001142, 7.807204, 3.925374], [0.001142, 9.769598, 5.867925], [1.958992, 7.815954, 5.867925], [1.959273, 9.768671, 3.920421], [0.001142, 7.807204, 7.810476], [0.001142, 9.747154, 9.750426], [1.959273, 7.812157, 9.771943], [1.959273, 9.768671, 7.815429], [3.916144, 0.002503, 0.005775], [3.915787, 1.960635, 1.963907], [5.863292, 0.002503, 1.96298], [5.863292, 1.959708, 0.005775], [3.920741, 0.002503, 3.925374], [3.911991, 1.960354, 5.867925], [5.863292, 0.002503, 5.867925], [5.863292, 1.960354, 3.916624], [3.920741, 0.002503, 7.810476], [3.915787, 1.960635, 9.771943], [5.863292, 0.002503, 9.77287], [5.863292, 1.960354, 7.819226], [3.920741, 3.922102, 0.005775], [3.911991, 5.864653, 1.963626], [5.863292, 3.913352, 1.963626], [5.863292, 5.864653, 0.005775], [3.910905, 3.912266, 3.915538], [3.911702, 5.864653, 5.867925], [5.863292, 3.913064, 5.867925], [5.863292, 5.864653, 3.916336], [3.910905, 3.912266, 7.820312], [3.911991, 5.864653, 9.772224], [5.863292, 3.913352, 9.772224], [5.863292, 5.864653, 7.819514], [3.920741, 7.807204, 0.005775], [3.915787, 9.768671, 1.963907], [5.863292, 7.815954, 1.963626], [5.863292, 9.769598, 0.005775], [3.910905, 7.81704, 3.915538], [3.911991, 9.768952, 5.867925], [5.863292, 7.816242, 5.867925], [5.863292, 9.768952, 3.916624], [3.910905, 7.81704, 7.820312], [3.915787, 9.768671, 9.771943], [5.863292, 7.815954, 9.772224], [5.863292, 9.768952, 7.819226], [7.810439, 0.002503, 0.005775], [7.810796, 1.960635, 1.963907], [9.745792, 0.002503, 1.985424], [9.745792, 1.982152, 0.005775], [7.805842, 0.002503, 3.925374], [7.814592, 1.960354, 5.867925], [9.768236, 0.002503, 5.867925], [9.76731, 1.960635, 3.920421], [7.805842, 0.002503, 7.810476], [7.810796, 1.960635, 9.771943], [9.745792, 0.002503, 9.750426], [9.76731, 1.960635, 7.815429], [7.805842, 3.922102, 0.005775], [7.814592, 5.864653, 1.963626], [9.76731, 3.917149, 1.963907], [9.768236, 5.864653, 0.005775], [7.815678, 3.912266, 3.915538], [7.814881, 5.864653, 5.867925], [9.767591, 3.913352, 5.867925], [9.767591, 5.864653, 3.916624], [7.815678, 3.912266, 7.820312], [7.814592, 5.864653, 9.772224], [9.76731, 3.917149, 9.771943], [9.767591, 5.864653, 7.819226], [7.805842, 7.807204, 0.005775], [7.810796, 9.768671, 1.963907], [9.76731, 7.812157, 1.963907], [9.745792, 9.747154, 0.005775], [7.815678, 7.81704, 3.915538], [7.814592, 9.768952, 5.867925], [9.767591, 7.815954, 5.867925], [9.76731, 9.768671, 3.920421], [7.815678, 7.81704, 7.820312], [7.810796, 9.768671, 9.771943], [9.76731, 7.812157, 9.771943], [9.76731, 9.768671, 7.815429]]}, "relaxed_by_dft_angstrom": {"symbols": ["Hg", "Pd", "Pd", "Pd", "Pd", "Pd", "Pd", "Pd", "Pd", "Pd", "Pd", "Pd", "Pd", "Pd", "Pd", "Pd", "Pd", "Pd", "Pd", "Pd", "Pd", "Pd", "Pd", "Pd", "Pd", "Pd", "Pd", "Pd", "Pd", "Pd", "Pd", "Pd", "Pd", "Pd", "Pd", "Pd", "Pd", "Pd", "Pd", "Pd", "Pd", "Pd", "Pd", "Pd", "Pd", "Pd", "Pd", "Pd", "Pd", "Pd", "Pd", "Pd", "Pd", "Pd", "Pd", "Pd", "Pd", "Pd", "Pd", "Pd", "Pd", "Pd", "Pd", "Pd", "Pd", "Pd", "Pd", "Pd", "Pd", "Pd", "Pd", "Pd", "Pd", "Pd", "Pd", "Pd", "Pd", "Pd", "Pd", "Pd", "Pd", "Pd", "Pd", "Pd", "Pd", "Pd", "Pd", "Pd", "Pd", "Pd", "Pd", "Pd", "Pd", "Pd", "Pd", "Pd", "Pd", "Pd", "Pd", "Pd", "Pd", "Pd", "Pd", "Pd", "Pd", "Pd", "Pd", "Pd"], "cell": [[11.7243, 0.0, 0.0], [0.0, 11.7243, 0.0], [0.0, 0.0, 11.7243]], "positions": [[0.001142, 0.002503, 0.005775], [0.001142, 1.982152, 1.985424], [1.980791, 0.002503, 1.985424], [1.980791, 1.982152, 0.005775], [0.001142, 0.002503, 3.920777], [0.001142, 1.959708, 5.867925], [1.958347, 0.002503, 5.867925], [1.959273, 1.960635, 3.920421], [0.001142, 0.002503, 7.815073], [0.001142, 1.982152, 9.750426], [1.980791, 0.002503, 9.750426], [1.959273, 1.960635, 7.815429], [0.001142, 3.917505, 0.005775], [0.001142, 5.864653, 1.96298], [1.959273, 3.917149, 1.963907], [1.958347, 5.864653, 0.005775], [0.001142, 3.922102, 3.925374], [0.001142, 5.864653, 5.867925], [1.958993, 3.913352, 5.867925], [1.958993, 5.864653, 3.916624], [0.001142, 3.922102, 7.810476], [0.001142, 5.864653, 9.77287], [1.959273, 3.917149, 9.771943], [1.958993, 5.864653, 7.819226], [0.001142, 7.811801, 0.005775], [0.001142, 9.747154, 1.985424], [1.959273, 7.812157, 1.963907], [1.980791, 9.747154, 0.005775], [0.001142, 7.807204, 3.925374], [0.001142, 9.769598, 5.867925], [1.958993, 7.815954, 5.867925], [1.959273, 9.768671, 3.920421], [0.001142, 7.807204, 7.810476], [0.001142, 9.747154, 9.750426], [1.959273, 7.812157, 9.771943], [1.959273, 9.768671, 7.815429], [3.916144, 0.002503, 0.005775], [3.915788, 1.960635, 1.963907], [5.863292, 0.002503, 1.96298], [5.863292, 1.959708, 0.005775], [3.920741, 0.002503, 3.925374], [3.911991, 1.960354, 5.867925], [5.863292, 0.002503, 5.867925], [5.863292, 1.960354, 3.916624], [3.920741, 0.002503, 7.810476], [3.915788, 1.960635, 9.771943], [5.863292, 0.002503, 9.77287], [5.863292, 1.960354, 7.819226], [3.920741, 3.922102, 0.005775], [3.911991, 5.864653, 1.963626], [5.863292, 3.913352, 1.963626], [5.863292, 5.864653, 0.005775], [3.910905, 3.912266, 3.915538], [3.911702, 5.864653, 5.867925], [5.863292, 3.913064, 5.867925], [5.863292, 5.864653, 3.916336], [3.910905, 3.912266, 7.820312], [3.911991, 5.864653, 9.772224], [5.863292, 3.913352, 9.772224], [5.863292, 5.864653, 7.819514], [3.920741, 7.807204, 0.005775], [3.915788, 9.768671, 1.963907], [5.863292, 7.815954, 1.963626], [5.863292, 9.769598, 0.005775], [3.910905, 7.81704, 3.915538], [3.911991, 9.768952, 5.867925], [5.863292, 7.816242, 5.867925], [5.863292, 9.768952, 3.916624], [3.910905, 7.81704, 7.820312], [3.915788, 9.768671, 9.771943], [5.863292, 7.815954, 9.772224], [5.863292, 9.768952, 7.819226], [7.81044, 0.002503, 0.005775], [7.810796, 1.960635, 1.963907], [9.745792, 0.002503, 1.985424], [9.745792, 1.982152, 0.005775], [7.805842, 0.002503, 3.925374], [7.814592, 1.960354, 5.867925], [9.768236, 0.002503, 5.867925], [9.76731, 1.960635, 3.920421], [7.805842, 0.002503, 7.810476], [7.810796, 1.960635, 9.771943], [9.745792, 0.002503, 9.750426], [9.76731, 1.960635, 7.815429], [7.805842, 3.922102, 0.005775], [7.814592, 5.864653, 1.963626], [9.76731, 3.917149, 1.963907], [9.768236, 5.864653, 0.005775], [7.815678, 3.912266, 3.915538], [7.814881, 5.864653, 5.867925], [9.767591, 3.913352, 5.867925], [9.767591, 5.864653, 3.916624], [7.815678, 3.912266, 7.820312], [7.814592, 5.864653, 9.772224], [9.76731, 3.917149, 9.771943], [9.767591, 5.864653, 7.819226], [7.805842, 7.807204, 0.005775], [7.810796, 9.768671, 1.963907], [9.76731, 7.812157, 1.963907], [9.745792, 9.747154, 0.005775], [7.815678, 7.81704, 3.915538], [7.814592, 9.768952, 5.867925], [9.767591, 7.815954, 5.867925], [9.76731, 9.768671, 3.920421], [7.815678, 7.81704, 7.820312], [7.810796, 9.768671, 9.771943], [9.76731, 7.812157, 9.771943], [9.76731, 9.768671, 7.815429]]}}, {"cell": "clean Σ5(210) tilt boundary", "k_mesh": [4, 4, 2], "energy_eV": -614736.0621304845, "stress_GPa": [[2.4553, -0.009, 0.0613], [-0.009, 2.2455, 0.0176], [0.0613, 0.0176, -0.5007]], "total_site_moment_bohr_magnetons": 0.0, "start_made_by": "relaxation in the learned potential PET-OMat", "start_angstrom": {"symbols": ["Pd", "Pd", "Pd", "Pd", "Pd", "Pd", "Pd", "Pd", "Pd", "Pd", "Pd", "Pd", "Pd", "Pd", "Pd", "Pd", "Pd", "Pd", "Pd", "Pd", "Pd", "Pd", "Pd", "Pd", "Pd", "Pd", "Pd", "Pd", "Pd", "Pd", "Pd", "Pd", "Pd", "Pd", "Pd", "Pd", "Pd", "Pd", "Pd", "Pd", "Pd", "Pd", "Pd", "Pd", "Pd", "Pd", "Pd", "Pd", "Pd", "Pd", "Pd", "Pd", "Pd", "Pd", "Pd", "Pd", "Pd", "Pd", "Pd", "Pd", "Pd", "Pd", "Pd", "Pd", "Pd", "Pd", "Pd", "Pd", "Pd", "Pd", "Pd", "Pd", "Pd", "Pd", "Pd", "Pd", "Pd", "Pd", "Pd", "Pd", "Pd", "Pd", "Pd", "Pd", "Pd", "Pd", "Pd", "Pd"], "cell": [[7.8162, 0.0, 0.0], [0.0, 8.738777, 0.0], [-1.921483, 1.092347, 19.982565]], "positions": [[0.003328, 1.117722, 15.437052], [1.962753, 2.862383, 16.657819], [0.008077, 4.580934, 17.268816], [0.009167, 1.916829, 18.228467], [1.964155, 3.718393, 19.146506], [5.872721, 1.090583, 19.993841], [1.932519, 1.739813, 0.858611], [3.887507, 3.541377, 1.77665], [3.888597, 0.877273, 2.736301], [1.933921, 2.595823, 3.347298], [1.939297, 8.709873, 4.568064], [1.952086, 2.765202, 14.203869], [3.906492, 4.481781, 13.620165], [-0.002989, 1.815455, 12.638717], [1.949822, 3.610019, 11.7161], [1.949211, 0.979267, 10.899016], [-0.005713, 2.729103, 10.002558], [1.947464, 4.47894, 9.1061], [1.946852, 1.848188, 8.289016], [3.899663, 3.642751, 7.3664], [-0.009818, 0.976425, 6.384951], [1.944588, 2.693004, 5.801248], [1.957378, 5.48711, 15.437052], [3.916803, 7.231772, 16.657819], [1.962127, 8.950322, 17.268816], [1.963217, 6.286218, 18.228467], [3.918205, 8.087782, 19.146506], [0.010571, 5.459971, 19.993841], [3.886569, 6.109202, 0.858611], [5.841557, 7.910766, 1.77665], [5.842647, 5.246661, 2.736301], [3.887971, 6.965212, 3.347298], [3.893347, 4.340485, 4.568064], [3.906136, 7.134591, 14.203869], [5.860542, 8.85117, 13.620165], [1.951061, 6.184844, 12.638717], [3.903872, 7.979407, 11.7161], [3.903261, 5.348656, 10.899016], [1.948337, 7.098492, 10.002558], [3.901514, 8.848328, 9.1061], [3.900902, 6.217576, 8.289016], [5.853713, 8.01214, 7.3664], [1.944232, 5.345814, 6.384951], [3.898638, 7.062393, 5.801248], [3.911428, 1.117722, 15.437052], [5.870853, 2.862383, 16.657819], [3.916177, 4.580934, 17.268816], [3.917267, 1.916829, 18.228467], [5.872255, 3.718393, 19.146506], [1.964621, 1.090583, 19.993841], [5.840619, 1.739813, 0.858611], [-0.020593, 3.541377, 1.77665], [-0.019503, 0.877273, 2.736301], [5.842021, 2.595823, 3.347298], [5.847397, 8.709873, 4.568064], [5.860186, 2.765202, 14.203869], [-0.001608, 4.481781, 13.620165], [3.905111, 1.815455, 12.638717], [5.857922, 3.610019, 11.7161], [5.857311, 0.979267, 10.899016], [3.902387, 2.729103, 10.002558], [5.855564, 4.47894, 9.1061], [5.854952, 1.848188, 8.289016], [-0.008437, 3.642751, 7.3664], [3.898282, 0.976425, 6.384951], [5.852688, 2.693004, 5.801248], [5.865478, 5.48711, 15.437052], [0.008703, 7.231772, 16.657819], [5.870227, 8.950322, 17.268816], [5.871317, 6.286218, 18.228467], [0.010105, 8.087782, 19.146506], [3.918671, 5.459971, 19.993841], [-0.021531, 6.109202, 0.858611], [1.933457, 7.910766, 1.77665], [1.934547, 5.246661, 2.736301], [-0.020129, 6.965212, 3.347298], [-0.014753, 4.340485, 4.568064], [-0.001964, 7.134591, 14.203869], [1.952442, 8.85117, 13.620165], [5.859161, 6.184844, 12.638717], [-0.004228, 7.979407, 11.7161], [-0.004839, 5.348656, 10.899016], [5.856437, 7.098492, 10.002558], [-0.006586, 8.848328, 9.1061], [-0.007198, 6.217576, 8.289016], [1.945613, 8.01214, 7.3664], [5.852332, 5.345814, 6.384951], [-0.009462, 7.062393, 5.801248]]}, "relaxed_by_dft_angstrom": {"symbols": ["Pd", "Pd", "Pd", "Pd", "Pd", "Pd", "Pd", "Pd", "Pd", "Pd", "Pd", "Pd", "Pd", "Pd", "Pd", "Pd", "Pd", "Pd", "Pd", "Pd", "Pd", "Pd", "Pd", "Pd", "Pd", "Pd", "Pd", "Pd", "Pd", "Pd", "Pd", "Pd", "Pd", "Pd", "Pd", "Pd", "Pd", "Pd", "Pd", "Pd", "Pd", "Pd", "Pd", "Pd", "Pd", "Pd", "Pd", "Pd", "Pd", "Pd", "Pd", "Pd", "Pd", "Pd", "Pd", "Pd", "Pd", "Pd", "Pd", "Pd", "Pd", "Pd", "Pd", "Pd", "Pd", "Pd", "Pd", "Pd", "Pd", "Pd", "Pd", "Pd", "Pd", "Pd", "Pd", "Pd", "Pd", "Pd", "Pd", "Pd", "Pd", "Pd", "Pd", "Pd", "Pd", "Pd", "Pd", "Pd"], "cell": [[7.8162, 0.0, 0.0], [0.0, 8.738777, 0.0], [-1.921483, 1.092347, 19.982565]], "positions": [[0.003328, 1.117722, 15.437052], [1.962753, 2.862383, 16.657819], [0.008077, 4.580934, 17.268816], [0.009167, 1.916829, 18.228467], [1.964155, 3.718393, 19.146506], [5.872721, 1.090583, 19.993841], [1.932519, 1.739813, 0.858611], [3.887507, 3.541377, 1.77665], [3.888597, 0.877273, 2.736301], [1.933921, 2.595823, 3.347298], [1.939297, 8.709873, 4.568064], [1.952086, 2.765202, 14.203869], [3.906492, 4.481781, 13.620165], [-0.002989, 1.815455, 12.638717], [1.949822, 3.610019, 11.7161], [1.949211, 0.979267, 10.899016], [-0.005713, 2.729103, 10.002558], [1.947464, 4.47894, 9.1061], [1.946852, 1.848188, 8.289016], [3.899663, 3.642751, 7.3664], [-0.009818, 0.976425, 6.384951], [1.944588, 2.693004, 5.801248], [1.957378, 5.48711, 15.437052], [3.916803, 7.231772, 16.657819], [1.962127, 8.950322, 17.268816], [1.963217, 6.286218, 18.228467], [3.918205, 8.087782, 19.146506], [0.010571, 5.459971, 19.993841], [3.886569, 6.109202, 0.858611], [5.841557, 7.910766, 1.77665], [5.842647, 5.246661, 2.736301], [3.887971, 6.965212, 3.347298], [3.893347, 4.340485, 4.568064], [3.906136, 7.134591, 14.203869], [5.860542, 8.85117, 13.620165], [1.951061, 6.184844, 12.638717], [3.903872, 7.979407, 11.7161], [3.903261, 5.348656, 10.899016], [1.948337, 7.098492, 10.002558], [3.901514, 8.848328, 9.1061], [3.900902, 6.217576, 8.289016], [5.853713, 8.01214, 7.3664], [1.944232, 5.345814, 6.384951], [3.898638, 7.062393, 5.801248], [3.911428, 1.117722, 15.437052], [5.870853, 2.862383, 16.657819], [3.916177, 4.580934, 17.268816], [3.917267, 1.916829, 18.228467], [5.872255, 3.718393, 19.146506], [1.964621, 1.090583, 19.993841], [5.840619, 1.739813, 0.858611], [-0.020593, 3.541377, 1.77665], [-0.019503, 0.877273, 2.736301], [5.842021, 2.595823, 3.347298], [5.847397, 8.709873, 4.568064], [5.860186, 2.765202, 14.203869], [-0.001608, 4.481781, 13.620165], [3.905111, 1.815455, 12.638717], [5.857922, 3.610019, 11.7161], [5.857311, 0.979267, 10.899016], [3.902387, 2.729103, 10.002558], [5.855564, 4.47894, 9.1061], [5.854952, 1.848188, 8.289016], [-0.008437, 3.642751, 7.3664], [3.898282, 0.976425, 6.384951], [5.852688, 2.693004, 5.801248], [5.865478, 5.48711, 15.437052], [0.008703, 7.231772, 16.657819], [5.870227, 8.950322, 17.268816], [5.871317, 6.286218, 18.228467], [0.010105, 8.087782, 19.146506], [3.918671, 5.459971, 19.993841], [-0.021531, 6.109202, 0.858611], [1.933457, 7.910766, 1.77665], [1.934547, 5.246661, 2.736301], [-0.020129, 6.965212, 3.347298], [-0.014753, 4.340485, 4.568064], [-0.001964, 7.134591, 14.203869], [1.952442, 8.85117, 13.620165], [5.859161, 6.184844, 12.638717], [-0.004228, 7.979407, 11.7161], [-0.004839, 5.348656, 10.899016], [5.856437, 7.098492, 10.002558], [-0.006586, 8.848328, 9.1061], [-0.007198, 6.217576, 8.289016], [1.945613, 8.01214, 7.3664], [5.852332, 5.345814, 6.384951], [-0.009462, 7.062393, 5.801248]]}}, {"cell": "Σ5(210) tilt boundary with one Hg", "site": "in place of one Pd, 0.0 Å from site 4, 12 neighbours at 2.87–2.96 Å and the next at 3.86", "energy_from_the_grain_eV": -0.389, "k_mesh": [4, 4, 2], "energy_eV": -621579.1361847616, "stress_GPa": [[1.8567, -0.0068, 0.0559], [-0.0068, 1.6845, -0.0021], [0.0559, -0.0021, -1.0113]], "total_site_moment_bohr_magnetons": 0.0, "start_made_by": "relaxation in the learned potential PET-OMat", "start_angstrom": {"symbols": ["Pd", "Pd", "Pd", "Pd", "Pd", "Pd", "Pd", "Pd", "Pd", "Pd", "Pd", "Pd", "Pd", "Pd", "Pd", "Pd", "Pd", "Pd", "Pd", "Pd", "Pd", "Pd", "Pd", "Pd", "Pd", "Pd", "Pd", "Pd", "Pd", "Pd", "Pd", "Pd", "Pd", "Pd", "Pd", "Pd", "Pd", "Pd", "Pd", "Pd", "Pd", "Pd", "Pd", "Pd", "Pd", "Pd", "Pd", "Pd", "Pd", "Pd", "Pd", "Pd", "Pd", "Pd", "Pd", "Pd", "Pd", "Pd", "Pd", "Pd", "Pd", "Pd", "Pd", "Pd", "Pd", "Pd", "Hg", "Pd", "Pd", "Pd", "Pd", "Pd", "Pd", "Pd", "Pd", "Pd", "Pd", "Pd", "Pd", "Pd", "Pd", "Pd", "Pd", "Pd", "Pd", "Pd", "Pd", "Pd"], "cell": [[7.8162, 0.0, 0.0], [0.0, 8.738777, 0.0], [-1.921483, 1.092347, 19.982565]], "positions": [[0.0065, 1.105481, 15.44344], [1.96182, 2.828288, 16.670253], [0.019407, 4.53753, 17.320127], [0.008331, 1.877944, 18.25019], [1.963993, 3.674877, 19.177569], [5.872834, 1.053375, 20.007917], [1.928909, 1.705416, 0.879018], [3.887315, 3.509616, 1.798128], [3.888958, 0.849717, 2.747641], [1.933157, 2.566905, 3.36231], [1.938683, 8.711883, 4.573404], [1.951203, 2.796619, 14.210311], [3.89348, 4.505006, 13.573156], [-0.003565, 1.844722, 12.633512], [1.950634, 3.632334, 11.702056], [1.949865, 1.01071, 10.887855], [-0.008175, 2.760567, 9.99851], [1.948277, 4.51247, 9.098601], [1.947113, 1.882718, 8.28971], [3.899417, 3.680424, 7.368721], [-0.010907, 1.01663, 6.377419], [1.944114, 2.731089, 5.809923], [1.956524, 5.476083, 15.441322], [3.877599, 7.206344, 16.677333], [1.962114, 8.938072, 17.298562], [1.96238, 6.246186, 18.263774], [3.916919, 8.052363, 19.168712], [0.009911, 5.426561, 20.022523], [3.887, 6.076244, 0.880535], [5.842738, 7.878916, 1.793851], [5.842146, 5.219562, 2.754602], [3.886824, 6.939509, 3.359992], [3.892739, 4.342383, 4.576984], [3.868093, 7.176953, 14.198009], [5.860944, 8.866275, 13.614235], [1.951644, 6.214127, 12.616147], [3.903171, 8.011186, 11.70618], [3.904397, 5.380992, 10.881559], [1.949252, 7.133367, 9.992568], [3.903161, 8.883074, 9.098964], [3.901033, 6.253219, 8.283881], [5.853609, 8.051681, 7.363873], [1.943696, 5.385418, 6.377192], [3.897448, 7.102274, 5.806302], [3.907946, 1.106177, 15.442682], [5.869347, 2.799524, 16.681151], [3.90355, 4.537327, 17.32074], [3.916753, 1.878194, 18.251015], [5.872483, 3.684076, 19.17008], [1.964913, 1.055711, 20.018368], [5.844775, 1.705551, 0.879595], [-0.020621, 3.512191, 1.797725], [-0.020024, 0.848658, 2.74735], [5.842493, 2.568023, 3.362826], [5.847391, 8.711528, 4.572658], [5.860011, 2.770062, 14.20167], [0.011262, 4.505241, 13.571603], [3.90638, 1.844788, 12.633841], [5.858506, 3.641416, 11.709897], [5.858122, 1.00834, 10.896349], [3.906498, 2.760068, 9.998513], [5.855951, 4.514274, 9.098957], [5.855865, 1.882013, 8.289948], [-0.008284, 3.680439, 7.368385], [3.898738, 1.016352, 6.377917], [5.851268, 2.732944, 5.810273], [5.865374, 5.452587, 15.440528], [0.045644, 7.20759, 16.67773], [5.868858, 8.897793, 17.278276], [5.87071, 6.264752, 18.253756], [0.011246, 8.052418, 19.168949], [3.919794, 5.426241, 20.022968], [-0.021532, 6.077489, 0.880608], [1.931806, 7.879248, 1.793293], [1.934687, 5.218517, 2.75376], [-0.019403, 6.937472, 3.361433], [-0.014425, 4.341437, 4.576355], [0.036319, 7.176781, 14.197969], [1.952701, 8.907332, 13.596192], [5.859209, 6.232721, 12.625336], [-0.002171, 8.011102, 11.706457], [-0.004765, 5.381361, 10.881316], [5.857094, 7.133529, 9.992429], [-0.007143, 8.882854, 9.099098], [-0.006469, 6.253073, 8.284066], [1.945414, 8.052327, 7.364986], [5.851863, 5.386014, 6.378609], [-0.01054, 7.102188, 5.806919]]}, "relaxed_by_dft_angstrom": {"symbols": ["Pd", "Pd", "Pd", "Pd", "Pd", "Pd", "Pd", "Pd", "Pd", "Pd", "Pd", "Pd", "Pd", "Pd", "Pd", "Pd", "Pd", "Pd", "Pd", "Pd", "Pd", "Pd", "Pd", "Pd", "Pd", "Pd", "Pd", "Pd", "Pd", "Pd", "Pd", "Pd", "Pd", "Pd", "Pd", "Pd", "Pd", "Pd", "Pd", "Pd", "Pd", "Pd", "Pd", "Pd", "Pd", "Pd", "Pd", "Pd", "Pd", "Pd", "Pd", "Pd", "Pd", "Pd", "Pd", "Pd", "Pd", "Pd", "Pd", "Pd", "Pd", "Pd", "Pd", "Pd", "Pd", "Pd", "Hg", "Pd", "Pd", "Pd", "Pd", "Pd", "Pd", "Pd", "Pd", "Pd", "Pd", "Pd", "Pd", "Pd", "Pd", "Pd", "Pd", "Pd", "Pd", "Pd", "Pd", "Pd"], "cell": [[7.8162, 0.0, 0.0], [0.0, 8.738777, 0.0], [-1.921483, 1.092347, 19.982565]], "positions": [[0.005817, 1.111226, 15.443757], [1.962444, 2.831216, 16.670467], [0.018933, 4.540187, 17.319679], [0.007819, 1.880283, 18.250841], [1.963821, 3.675149, 19.17871], [5.872428, 1.052532, 20.010107], [1.928382, 1.703513, 0.879343], [3.887409, 3.50816, 1.799305], [3.889133, 0.845928, 2.755813], [1.93248, 2.56253, 3.361454], [1.940492, 8.709978, 4.5713], [1.950854, 2.792737, 14.205836], [3.891963, 4.502967, 13.578382], [-0.004926, 1.839964, 12.631974], [1.949587, 3.625974, 11.696727], [1.949014, 1.001696, 10.890187], [-0.008473, 2.759915, 9.997708], [1.947798, 4.521505, 9.094588], [1.947713, 1.891883, 8.291563], [3.901488, 3.688347, 7.36992], [-0.008194, 1.018906, 6.366349], [1.945641, 2.737716, 5.813701], [1.956245, 5.466832, 15.441362], [3.881486, 7.207481, 16.675345], [1.961389, 8.937909, 17.291779], [1.962821, 6.247333, 18.259994], [3.917116, 8.052969, 19.165683], [0.010078, 5.425566, 20.022842], [3.88638, 6.074393, 0.878159], [5.842473, 7.877346, 1.79362], [5.842538, 5.215861, 2.760866], [3.888054, 6.935445, 3.359423], [3.893957, 4.339569, 4.574288], [3.869287, 7.17338, 14.194278], [5.859774, 8.866237, 13.621689], [1.950463, 6.208729, 12.618019], [3.903357, 8.005026, 11.70509], [3.90428, 5.372858, 10.885068], [1.94844, 7.13223, 9.996867], [3.902805, 8.892392, 9.09665], [3.901822, 6.262627, 8.288625], [5.854441, 8.057603, 7.36951], [1.945084, 5.389513, 6.368274], [3.899357, 7.105372, 5.811738], [3.906864, 1.111435, 15.44387], [5.870627, 2.805613, 16.678481], [3.904392, 4.53999, 17.319832], [3.917665, 1.880142, 18.250846], [5.871831, 3.684389, 19.170279], [1.964326, 1.054441, 20.01907], [5.844199, 1.703451, 0.879179], [-0.020498, 3.510963, 1.798144], [-0.019462, 0.844689, 2.755049], [5.843198, 2.56274, 3.361048], [5.848101, 8.708632, 4.572201], [5.859155, 2.77184, 14.19841], [0.011166, 4.502673, 13.577268], [3.905911, 1.840232, 12.632157], [5.857582, 3.634414, 11.705334], [5.857226, 1.001227, 10.898028], [3.905395, 2.760036, 9.997901], [5.855854, 4.523394, 9.094876], [5.855334, 1.890485, 8.291534], [-0.008927, 3.688067, 7.369971], [3.898484, 1.018904, 6.366146], [5.853738, 2.735669, 5.812942], [5.864804, 5.45759, 15.440154], [0.042576, 7.207214, 16.675621], [5.869657, 8.902375, 17.277169], [5.870806, 6.262616, 18.248957], [0.010574, 8.053128, 19.165781], [3.918722, 5.425625, 20.02298], [-0.021638, 6.075635, 0.877308], [1.932627, 7.877465, 1.793703], [1.935478, 5.216061, 2.76034], [-0.020183, 6.933381, 3.359243], [-0.013469, 4.340282, 4.575562], [0.033141, 7.173436, 14.194429], [1.951762, 8.902368, 13.607893], [5.858456, 6.223234, 12.631458], [-0.004438, 8.004845, 11.705124], [-0.006134, 5.372813, 10.884996], [5.856572, 7.132785, 9.998322], [-0.007095, 8.892461, 9.096675], [-0.006853, 6.262604, 8.288413], [1.946333, 8.058804, 7.369732], [5.853277, 5.389269, 6.364805], [-0.008106, 7.106431, 5.811339]]}}, {"cell": "Σ5(210) tilt boundary with one Hg", "site": "in place of one Pd, 0.2 Å from site 3, 11 neighbours at 2.72–3.05 Å and the next at 3.48", "energy_from_the_grain_eV": -0.23, "k_mesh": [4, 4, 2], "energy_eV": -621578.9809302182, "stress_GPa": [[1.7947, -0.0056, 0.0587], [-0.0056, 1.5408, -0.0511], [0.0587, -0.0511, -0.8101]], "total_site_moment_bohr_magnetons": 0.0, "start_made_by": "relaxation in the learned potential PET-OMat", "start_angstrom": {"symbols": ["Pd", "Pd", "Pd", "Pd", "Pd", "Pd", "Pd", "Pd", "Pd", "Pd", "Pd", "Pd", "Hg", "Pd", "Pd", "Pd", "Pd", "Pd", "Pd", "Pd", "Pd", "Pd", "Pd", "Pd", "Pd", "Pd", "Pd", "Pd", "Pd", "Pd", "Pd", "Pd", "Pd", "Pd", "Pd", "Pd", "Pd", "Pd", "Pd", "Pd", "Pd", "Pd", "Pd", "Pd", "Pd", "Pd", "Pd", "Pd", "Pd", "Pd", "Pd", "Pd", "Pd", "Pd", "Pd", "Pd", "Pd", "Pd", "Pd", "Pd", "Pd", "Pd", "Pd", "Pd", "Pd", "Pd", "Pd", "Pd", "Pd", "Pd", "Pd", "Pd", "Pd", "Pd", "Pd", "Pd", "Pd", "Pd", "Pd", "Pd", "Pd", "Pd", "Pd", "Pd", "Pd", "Pd", "Pd", "Pd"], "cell": [[7.8162, 0.0, 0.0], [0.0, 8.738777, 0.0], [-1.921483, 1.092347, 19.982565]], "positions": [[0.002621, 1.065892, 15.459149], [1.968544, 2.953814, 16.656169], [0.007912, 4.660125, 17.30838], [0.008993, 2.001006, 18.225177], [1.965779, 3.802085, 19.155027], [5.873644, 1.177384, 20.001468], [1.933049, 1.821792, 0.858774], [3.888296, 3.626739, 1.781303], [3.88868, 0.960639, 2.746779], [1.9347, 2.675848, 3.342414], [1.938538, 8.724114, 4.572069], [1.866798, 2.634402, 14.211982], [3.908691, 4.394746, 13.827741], [-0.002992, 1.729617, 12.582214], [1.943407, 3.540169, 11.721576], [1.95693, 0.908252, 10.874361], [-0.005844, 2.659741, 9.980994], [1.950808, 4.406835, 9.108795], [1.949968, 1.784454, 8.27569], [3.899567, 3.579261, 7.362002], [-0.009865, 0.918713, 6.38616], [1.944247, 2.638368, 5.794554], [1.905771, 5.556254, 15.485271], [3.916715, 7.313592, 16.666385], [1.969782, 9.037046, 17.291491], [1.963968, 6.376399, 18.249885], [3.918736, 8.175552, 19.158935], [0.01138, 5.547003, 20.011658], [3.887916, 6.196556, 0.870447], [5.842621, 7.996899, 1.784606], [5.842803, 5.331045, 2.753873], [3.88866, 7.049203, 3.352208], [3.893038, 4.353258, 4.572647], [3.903432, 7.130965, 14.211205], [5.867289, 8.775159, 13.590451], [1.94787, 6.127279, 12.63643], [3.903517, 7.907582, 11.700562], [3.903564, 5.268079, 10.907965], [1.951685, 7.022448, 9.995505], [3.90156, 8.779003, 9.092726], [3.900996, 6.149808, 8.286308], [5.853638, 7.948711, 7.36139], [1.943917, 5.286054, 6.396701], [3.898505, 7.000449, 5.802994], [3.909948, 1.143061, 15.439147], [5.864785, 2.955291, 16.656045], [3.915534, 4.673088, 17.29072], [3.917454, 2.007178, 18.232532], [5.871618, 3.802206, 19.154857], [1.965334, 1.177429, 20.001854], [5.841515, 1.822092, 0.86171], [-0.020467, 3.626502, 1.781432], [-0.018877, 0.960555, 2.747135], [5.842358, 2.675822, 3.343884], [5.847828, 8.723267, 4.572378], [5.944691, 2.629168, 14.212505], [-0.004094, 4.429054, 13.644702], [3.904648, 1.74336, 12.644077], [5.864056, 3.54016, 11.722533], [5.849624, 0.908269, 10.875517], [3.902509, 2.659243, 10.001313], [5.852089, 4.406981, 9.109099], [5.851547, 1.784231, 8.276392], [-0.008918, 3.580939, 7.36038], [3.897488, 0.917534, 6.383241], [5.851999, 2.637163, 5.795455], [5.914726, 5.560318, 15.486826], [0.007819, 7.313387, 16.674648], [5.861599, 9.037502, 17.290725], [5.87011, 6.376549, 18.250775], [0.010561, 8.176463, 19.159863], [3.919359, 5.546274, 20.009744], [-0.021427, 6.196348, 0.870903], [1.933428, 7.99688, 1.783959], [1.935303, 5.331316, 2.753779], [-0.019549, 7.047768, 3.353846], [-0.014885, 4.353485, 4.572303], [-0.00082, 7.091922, 14.205538], [1.943971, 8.778117, 13.589333], [5.861945, 6.129053, 12.637268], [-0.003965, 7.904534, 11.692224], [-0.005214, 5.271992, 10.902085], [5.853274, 7.022997, 9.99577], [-0.006499, 8.779953, 9.093685], [-0.007471, 6.147639, 8.293176], [1.945408, 7.948427, 7.361295], [5.852056, 5.285623, 6.396012], [-0.009924, 7.001404, 5.806411]]}, "relaxed_by_dft_angstrom": {"symbols": ["Pd", "Pd", "Pd", "Pd", "Pd", "Pd", "Pd", "Pd", "Pd", "Pd", "Pd", "Pd", "Hg", "Pd", "Pd", "Pd", "Pd", "Pd", "Pd", "Pd", "Pd", "Pd", "Pd", "Pd", "Pd", "Pd", "Pd", "Pd", "Pd", "Pd", "Pd", "Pd", "Pd", "Pd", "Pd", "Pd", "Pd", "Pd", "Pd", "Pd", "Pd", "Pd", "Pd", "Pd", "Pd", "Pd", "Pd", "Pd", "Pd", "Pd", "Pd", "Pd", "Pd", "Pd", "Pd", "Pd", "Pd", "Pd", "Pd", "Pd", "Pd", "Pd", "Pd", "Pd", "Pd", "Pd", "Pd", "Pd", "Pd", "Pd", "Pd", "Pd", "Pd", "Pd", "Pd", "Pd", "Pd", "Pd", "Pd", "Pd", "Pd", "Pd", "Pd", "Pd", "Pd", "Pd", "Pd", "Pd"], "cell": [[7.8162, 0.0, 0.0], [0.0, 8.738777, 0.0], [-1.921483, 1.092347, 19.982565]], "positions": [[0.002035, 1.072627, 15.460903], [1.969383, 2.957937, 16.654051], [0.007663, 4.660931, 17.302233], [0.008993, 2.000823, 18.224897], [1.96228, 3.801774, 19.155139], [5.871767, 1.179352, 20.001626], [1.932232, 1.822972, 0.859945], [3.887923, 3.630335, 1.781337], [3.888948, 0.963365, 2.755556], [1.934243, 2.678319, 3.341942], [1.938555, 8.718486, 4.572116], [1.873361, 2.627473, 14.206811], [3.907117, 4.391182, 13.832764], [-0.003155, 1.734457, 12.578933], [1.945694, 3.536733, 11.717331], [1.95734, 0.903362, 10.876427], [-0.005805, 2.66159, 9.979336], [1.951122, 4.414659, 9.103944], [1.949939, 1.790148, 8.277584], [3.900197, 3.58164, 7.361811], [-0.009124, 0.916522, 6.374722], [1.94562, 2.634727, 5.799104], [1.913147, 5.556738, 15.487451], [3.91642, 7.310425, 16.671747], [1.97112, 9.03766, 17.28713], [1.961287, 6.375141, 18.250424], [3.917854, 8.175483, 19.158354], [0.010337, 5.549001, 20.011581], [3.887199, 6.198605, 0.870235], [5.842784, 8.001057, 1.782966], [5.842587, 5.334647, 2.762004], [3.888259, 7.052328, 3.350036], [3.893934, 4.350789, 4.571665], [3.905162, 7.12422, 14.21043], [5.871751, 8.772709, 13.592511], [1.950274, 6.119645, 12.638317], [3.903173, 7.903492, 11.700854], [3.902976, 5.259762, 10.911863], [1.952431, 7.022025, 10.001282], [3.901653, 8.786694, 9.089264], [3.901371, 6.153056, 8.28985], [5.853044, 7.951893, 7.364512], [1.945586, 5.285216, 6.385046], [3.899861, 6.998639, 5.806462], [3.909972, 1.132762, 15.436467], [5.863867, 2.957864, 16.654334], [3.915595, 4.672279, 17.29898], [3.91679, 2.007786, 18.229185], [5.873745, 3.801994, 19.154894], [1.965365, 1.17929, 20.002283], [5.840884, 1.824867, 0.860939], [-0.02058, 3.630761, 1.781743], [-0.019232, 0.963403, 2.755404], [5.842186, 2.679183, 3.342968], [5.849548, 8.718886, 4.571734], [5.938579, 2.625706, 14.206998], [-0.002752, 4.423532, 13.644059], [3.904473, 1.744614, 12.637851], [5.861135, 3.536439, 11.717721], [5.848525, 0.903289, 10.876602], [3.902354, 2.660018, 10.000089], [5.852105, 4.414444, 9.104063], [5.852423, 1.789918, 8.277811], [-0.00782, 3.585781, 7.359323], [3.898899, 0.916361, 6.370123], [5.853969, 2.634837, 5.799836], [5.907542, 5.555945, 15.488534], [0.00776, 7.32146, 16.675704], [5.859405, 9.037878, 17.287061], [5.872379, 6.375313, 18.251058], [0.009842, 8.178375, 19.160455], [3.918736, 5.54738, 20.011706], [-0.022106, 6.198819, 0.871001], [1.932865, 7.999986, 1.782582], [1.935297, 5.33374, 2.761732], [-0.019751, 7.050572, 3.353714], [-0.014005, 4.353119, 4.572433], [-0.002578, 7.076419, 14.204516], [1.939163, 8.773274, 13.59316], [5.85858, 6.119778, 12.638552], [-0.004699, 7.902971, 11.691714], [-0.00531, 5.26562, 10.905943], [5.852015, 7.022077, 10.001389], [-0.006497, 8.786587, 9.090697], [-0.006916, 6.15416, 8.298582], [1.94755, 7.951862, 7.364631], [5.852599, 5.285509, 6.385324], [-0.00813, 6.999384, 5.813098]]}}, {"cell": "Σ5(210) tilt boundary with one Hg", "site": "in place of one Pd, 0.1 Å from site 2, 10 neighbours at 2.53–2.98 Å and the next at 3.78", "energy_from_the_grain_eV": -0.102, "k_mesh": [4, 4, 2], "energy_eV": -621578.8484388472, "stress_GPa": [[1.7748, -0.0056, 0.0548], [-0.0056, 1.5095, -0.0368], [0.0548, -0.0368, -1.0474]], "total_site_moment_bohr_magnetons": 0.0, "start_made_by": "relaxation in the learned potential PET-OMat", "start_angstrom": {"symbols": ["Pd", "Pd", "Pd", "Pd", "Pd", "Pd", "Pd", "Pd", "Pd", "Pd", "Pd", "Pd", "Pd", "Pd", "Pd", "Pd", "Pd", "Pd", "Pd", "Pd", "Pd", "Pd", "Pd", "Pd", "Pd", "Pd", "Pd", "Pd", "Pd", "Pd", "Pd", "Pd", "Pd", "Pd", "Pd", "Pd", "Pd", "Pd", "Pd", "Pd", "Pd", "Pd", "Pd", "Pd", "Pd", "Pd", "Pd", "Pd", "Pd", "Pd", "Pd", "Pd", "Pd", "Pd", "Pd", "Pd", "Pd", "Pd", "Pd", "Pd", "Pd", "Pd", "Pd", "Pd", "Pd", "Pd", "Pd", "Hg", "Pd", "Pd", "Pd", "Pd", "Pd", "Pd", "Pd", "Pd", "Pd", "Pd", "Pd", "Pd", "Pd", "Pd", "Pd", "Pd", "Pd", "Pd", "Pd", "Pd"], "cell": [[7.8162, 0.0, 0.0], [0.0, 8.738777, 0.0], [-1.921483, 1.092347, 19.982565]], "positions": [[0.00113, 1.227589, 15.464988], [1.973322, 2.968865, 16.662628], [0.00755, 4.662595, 17.294852], [0.008871, 2.024455, 18.250847], [1.960078, 3.8187, 19.168571], [5.873327, 1.188905, 20.025038], [1.932924, 1.8325, 0.880447], [3.884732, 3.636164, 1.798579], [3.889395, 0.969619, 2.768591], [1.93445, 2.686255, 3.360752], [1.939499, 8.723277, 4.579896], [1.971442, 2.679647, 14.21006], [3.905626, 4.396188, 13.613354], [-0.003337, 1.723127, 12.645948], [1.951672, 3.515716, 11.715435], [1.953424, 0.895486, 10.897926], [-0.005309, 2.643943, 10.008285], [1.944917, 4.399939, 9.109956], [1.948037, 1.777041, 8.291327], [3.899928, 3.572936, 7.373266], [-0.009593, 0.9152, 6.392927], [1.944491, 2.633544, 5.810914], [1.969102, 5.468285, 15.413183], [3.91552, 7.321643, 16.643981], [2.004483, 9.090874, 17.325043], [1.977482, 6.381788, 18.247176], [3.918992, 8.186156, 19.158474], [0.010884, 5.555164, 20.016438], [3.888705, 6.200097, 0.869799], [5.84274, 8.002831, 1.790833], [5.843026, 5.337034, 2.764014], [3.890253, 7.052485, 3.351048], [3.892544, 4.355574, 4.585876], [3.905768, 7.059612, 14.194701], [5.872836, 8.763086, 13.637419], [1.978097, 6.092515, 12.600802], [3.90339, 7.898637, 11.704348], [3.903211, 5.257841, 10.876798], [1.952727, 7.020992, 9.983186], [3.901303, 8.773348, 9.098647], [3.901095, 6.144487, 8.280512], [5.851845, 7.947037, 7.358732], [1.943616, 5.283062, 6.401482], [3.898773, 6.999474, 5.80104], [3.911466, 1.12882, 15.451903], [5.860067, 2.968268, 16.662218], [3.916201, 4.689306, 17.29167], [3.917594, 2.060138, 18.272782], [5.87728, 3.819122, 19.167971], [1.965766, 1.188834, 20.025678], [5.841743, 1.835845, 0.887652], [-0.017081, 3.635665, 1.798729], [-0.019761, 0.969355, 2.769572], [5.842305, 2.688048, 3.362383], [5.847012, 8.723646, 4.579469], [5.839607, 2.680899, 14.209513], [-0.001914, 4.362664, 13.610561], [3.904526, 1.71659, 12.640772], [5.855842, 3.515154, 11.715014], [5.852725, 0.895665, 10.897876], [3.902055, 2.643059, 10.004517], [5.858225, 4.399893, 9.110263], [5.853468, 1.776797, 8.292215], [-0.00863, 3.572922, 7.373764], [3.897919, 0.915376, 6.39235], [5.85283, 2.632363, 5.811905], [5.850893, 5.469793, 15.413265], [0.010347, 7.361627, 16.587872], [5.827808, 9.0891, 17.323292], [5.857176, 6.382542, 18.246119], [0.0102, 8.193593, 19.175318], [3.919697, 5.547466, 20.028995], [-0.022258, 6.200028, 0.870845], [1.933329, 8.006828, 1.80057], [1.934885, 5.339882, 2.762975], [-0.021494, 7.051567, 3.354004], [-0.014308, 4.35552, 4.586308], [-0.004574, 6.983252, 14.072578], [1.938102, 8.762279, 13.637892], [5.830472, 6.091991, 12.600051], [-0.004554, 7.913076, 11.660729], [-0.005213, 5.266258, 10.898133], [5.851859, 7.021795, 9.983162], [-0.006351, 8.777833, 9.088105], [-0.007475, 6.146278, 8.287994], [1.947668, 7.946986, 7.358642], [5.853139, 5.282589, 6.400644], [-0.009247, 7.000412, 5.805142]]}, "relaxed_by_dft_angstrom": {"symbols": ["Pd", "Pd", "Pd", "Pd", "Pd", "Pd", "Pd", "Pd", "Pd", "Pd", "Pd", "Pd", "Pd", "Pd", "Pd", "Pd", "Pd", "Pd", "Pd", "Pd", "Pd", "Pd", "Pd", "Pd", "Pd", "Pd", "Pd", "Pd", "Pd", "Pd", "Pd", "Pd", "Pd", "Pd", "Pd", "Pd", "Pd", "Pd", "Pd", "Pd", "Pd", "Pd", "Pd", "Pd", "Pd", "Pd", "Pd", "Pd", "Pd", "Pd", "Pd", "Pd", "Pd", "Pd", "Pd", "Pd", "Pd", "Pd", "Pd", "Pd", "Pd", "Pd", "Pd", "Pd", "Pd", "Pd", "Pd", "Hg", "Pd", "Pd", "Pd", "Pd", "Pd", "Pd", "Pd", "Pd", "Pd", "Pd", "Pd", "Pd", "Pd", "Pd", "Pd", "Pd", "Pd", "Pd", "Pd", "Pd"], "cell": [[7.8162, 0.0, 0.0], [0.0, 8.738777, 0.0], [-1.921483, 1.092347, 19.982565]], "positions": [[0.00221, 1.205604, 15.464177], [1.974024, 2.963319, 16.663942], [0.007859, 4.660012, 17.292056], [0.008809, 2.024565, 18.246587], [1.958922, 3.821468, 19.164574], [5.872048, 1.192629, 20.022155], [1.932551, 1.834879, 0.877696], [3.882655, 3.639792, 1.795805], [3.888853, 0.971549, 2.776932], [1.934355, 2.687967, 3.357315], [1.939778, 8.71872, 4.579537], [1.968336, 2.679247, 14.207217], [3.90613, 4.397553, 13.619972], [-0.003483, 1.713887, 12.647789], [1.94829, 3.509935, 11.712081], [1.952538, 0.88784, 10.898629], [-0.005824, 2.643792, 10.007811], [1.945768, 4.40809, 9.107945], [1.948686, 1.782976, 8.292407], [3.900091, 3.576885, 7.372353], [-0.009754, 0.914054, 6.380691], [1.944914, 2.630035, 5.812662], [1.968758, 5.466933, 15.419463], [3.916816, 7.316839, 16.642222], [2.002059, 9.082129, 17.319767], [1.980583, 6.382487, 18.248486], [3.91845, 8.185585, 19.154403], [0.010535, 5.557713, 20.011214], [3.885529, 6.204453, 0.868266], [5.842529, 8.007054, 1.786288], [5.843073, 5.339109, 2.77276], [3.890715, 7.054917, 3.348314], [3.893211, 4.354222, 4.585411], [3.905009, 7.05551, 14.190847], [5.862498, 8.765667, 13.638755], [1.971455, 6.088144, 12.606902], [3.90294, 7.890095, 11.699051], [3.902576, 5.250152, 10.881859], [1.952557, 7.021125, 9.984943], [3.901402, 8.781069, 9.093347], [3.900681, 6.150436, 8.283886], [5.852514, 7.950387, 7.358416], [1.94443, 5.281345, 6.391741], [3.899954, 6.996783, 5.804198], [3.909833, 1.124118, 15.448808], [5.859411, 2.964511, 16.663692], [3.915571, 4.684929, 17.297583], [3.917616, 2.055496, 18.272238], [5.877496, 3.821924, 19.164436], [1.965645, 1.192691, 20.022737], [5.841003, 1.839948, 0.886422], [-0.014872, 3.639843, 1.795934], [-0.018836, 0.971493, 2.777227], [5.8424, 2.688709, 3.358322], [5.848272, 8.722248, 4.576694], [5.84249, 2.678215, 14.2073], [-0.003105, 4.371131, 13.620663], [3.904071, 1.718777, 12.635033], [5.858141, 3.510111, 11.712079], [5.852787, 0.88797, 10.899013], [3.901984, 2.644317, 10.003153], [5.857295, 4.4082, 9.107907], [5.853601, 1.782882, 8.293403], [-0.00762, 3.576936, 7.375268], [3.899579, 0.914751, 6.378898], [5.854923, 2.631817, 5.813742], [5.851345, 5.468487, 15.419728], [0.009611, 7.352868, 16.606398], [5.830009, 9.082387, 17.317766], [5.854, 6.382839, 18.247909], [0.009955, 8.196605, 19.173926], [3.918986, 5.54969, 20.035088], [-0.020191, 6.204479, 0.869121], [1.933244, 8.011166, 1.79845], [1.934978, 5.342207, 2.772052], [-0.022035, 7.054471, 3.351269], [-0.013016, 4.35413, 4.585446], [-0.003563, 7.008614, 14.097047], [1.947788, 8.765529, 13.639189], [5.836881, 6.088866, 12.605966], [-0.005347, 7.905209, 11.660976], [-0.00524, 5.259285, 10.899416], [5.851472, 7.02119, 9.984371], [-0.006551, 8.785014, 9.084731], [-0.006655, 6.152737, 8.290689], [1.947848, 7.95063, 7.358468], [5.853534, 5.281618, 6.391751], [-0.008452, 6.996851, 5.808349]]}}, {"cell": "clean Σ9(221) tilt boundary", "k_mesh": [4, 4, 2], "energy_eV": -670623.1949823946, "stress_GPa": [[1.4037, -0.0, 0.0], [-0.0, 0.1951, 0.0384], [0.0, 0.0384, -0.5038]], "total_site_moment_bohr_magnetons": 0.0, "start_made_by": "relaxation in the learned potential PET-OMat", "start_angstrom": {"symbols": ["Pd", "Pd", "Pd", "Pd", "Pd", "Pd", "Pd", "Pd", "Pd", "Pd", "Pd", "Pd", "Pd", "Pd", "Pd", "Pd", "Pd", "Pd", "Pd", "Pd", "Pd", "Pd", "Pd", "Pd", "Pd", "Pd", "Pd", "Pd", "Pd", "Pd", "Pd", "Pd", "Pd", "Pd", "Pd", "Pd", "Pd", "Pd", "Pd", "Pd", "Pd", "Pd", "Pd", "Pd", "Pd", "Pd", "Pd", "Pd", "Pd", "Pd", "Pd", "Pd", "Pd", "Pd", "Pd", "Pd", "Pd", "Pd", "Pd", "Pd", "Pd", "Pd", "Pd", "Pd", "Pd", "Pd", "Pd", "Pd", "Pd", "Pd", "Pd", "Pd", "Pd", "Pd", "Pd", "Pd", "Pd", "Pd", "Pd", "Pd", "Pd", "Pd", "Pd", "Pd", "Pd", "Pd", "Pd", "Pd", "Pd", "Pd", "Pd", "Pd", "Pd", "Pd", "Pd", "Pd"], "cell": [[8.290332, -0.0, -0.0], [0.0, 8.290332, -0.0], [-0.0, -0.829033, 21.45435]], "positions": [[0.69527, 4.89909, 16.166344], [2.076992, 0.810396, 17.327598], [0.69527, 3.049759, 17.936848], [2.076992, 5.432188, 18.452861], [0.69527, -0.615009, 19.150473], [2.076992, 1.679706, 19.903802], [0.69527, 4.024888, 20.475578], [2.076992, 6.334565, 21.094363], [0.69527, 1.134048, 0.386601], [2.076992, 3.443725, 1.005386], [0.69527, 5.788907, 1.577162], [2.076992, 8.083622, 2.330491], [0.69527, 2.036425, 3.028103], [2.076992, 4.418855, 3.544117], [0.69527, 6.658217, 4.153366], [2.076992, 2.569524, 5.31462], [2.076992, 7.167087, 15.620691], [0.69527, 1.235042, 15.027738], [2.076992, 3.478372, 14.340976], [0.69527, 5.801239, 13.632337], [2.076992, -0.168265, 13.031997], [0.69527, 2.124905, 12.386437], [2.076992, 4.421318, 11.703993], [0.69527, 6.730437, 11.05559], [2.076992, 0.738176, 10.425375], [0.69527, 3.047296, 9.776971], [2.076992, 5.343708, 9.094527], [0.69527, 7.636878, 8.448967], [2.076992, 1.667375, 7.848627], [0.69527, 3.990242, 7.139988], [2.076992, 6.233572, 6.453226], [0.69527, 0.301526, 5.860273], [3.458714, 4.89909, 16.166344], [4.840436, 0.810396, 17.327598], [3.458714, 3.049759, 17.936848], [4.840436, 5.432188, 18.452861], [3.458714, -0.615009, 19.150473], [4.840436, 1.679706, 19.903802], [3.458714, 4.024888, 20.475578], [4.840436, 6.334565, 21.094363], [3.458714, 1.134048, 0.386601], [4.840436, 3.443725, 1.005386], [3.458714, 5.788907, 1.577162], [4.840436, 8.083622, 2.330491], [3.458714, 2.036425, 3.028103], [4.840436, 4.418855, 3.544117], [3.458714, 6.658217, 4.153366], [4.840436, 2.569524, 5.31462], [4.840436, 7.167087, 15.620691], [3.458714, 1.235042, 15.027738], [4.840436, 3.478372, 14.340976], [3.458714, 5.801239, 13.632337], [4.840436, -0.168265, 13.031997], [3.458714, 2.124905, 12.386437], [4.840436, 4.421318, 11.703993], [3.458714, 6.730437, 11.05559], [4.840436, 0.738176, 10.425375], [3.458714, 3.047296, 9.776971], [4.840436, 5.343708, 9.094527], [3.458714, 7.636878, 8.448967], [4.840436, 1.667375, 7.848627], [3.458714, 3.990242, 7.139988], [4.840436, 6.233572, 6.453226], [3.458714, 0.301526, 5.860273], [6.222158, 4.89909, 16.166344], [7.60388, 0.810396, 17.327598], [6.222158, 3.049759, 17.936848], [7.60388, 5.432188, 18.452861], [6.222158, -0.615009, 19.150473], [7.60388, 1.679706, 19.903802], [6.222158, 4.024888, 20.475578], [7.60388, 6.334565, 21.094363], [6.222158, 1.134048, 0.386601], [7.60388, 3.443725, 1.005386], [6.222158, 5.788907, 1.577162], [7.60388, 8.083622, 2.330491], [6.222158, 2.036425, 3.028103], [7.60388, 4.418855, 3.544117], [6.222158, 6.658217, 4.153366], [7.60388, 2.569524, 5.31462], [7.60388, 7.167087, 15.620691], [6.222158, 1.235042, 15.027738], [7.60388, 3.478372, 14.340976], [6.222158, 5.801239, 13.632337], [7.60388, -0.168265, 13.031997], [6.222158, 2.124905, 12.386437], [7.60388, 4.421318, 11.703993], [6.222158, 6.730437, 11.05559], [7.60388, 0.738176, 10.425375], [6.222158, 3.047296, 9.776971], [7.60388, 5.343708, 9.094527], [6.222158, 7.636878, 8.448967], [7.60388, 1.667375, 7.848627], [6.222158, 3.990242, 7.139988], [7.60388, 6.233572, 6.453226], [6.222158, 0.301526, 5.860273]]}, "relaxed_by_dft_angstrom": {"symbols": ["Pd", "Pd", "Pd", "Pd", "Pd", "Pd", "Pd", "Pd", "Pd", "Pd", "Pd", "Pd", "Pd", "Pd", "Pd", "Pd", "Pd", "Pd", "Pd", "Pd", "Pd", "Pd", "Pd", "Pd", "Pd", "Pd", "Pd", "Pd", "Pd", "Pd", "Pd", "Pd", "Pd", "Pd", "Pd", "Pd", "Pd", "Pd", "Pd", "Pd", "Pd", "Pd", "Pd", "Pd", "Pd", "Pd", "Pd", "Pd", "Pd", "Pd", "Pd", "Pd", "Pd", "Pd", "Pd", "Pd", "Pd", "Pd", "Pd", "Pd", "Pd", "Pd", "Pd", "Pd", "Pd", "Pd", "Pd", "Pd", "Pd", "Pd", "Pd", "Pd", "Pd", "Pd", "Pd", "Pd", "Pd", "Pd", "Pd", "Pd", "Pd", "Pd", "Pd", "Pd", "Pd", "Pd", "Pd", "Pd", "Pd", "Pd", "Pd", "Pd", "Pd", "Pd", "Pd", "Pd"], "cell": [[8.290332, 0.0, 0.0], [0.0, 8.290332, 0.0], [0.0, -0.829033, 21.45435]], "positions": [[0.69527, 4.89909, 16.166344], [2.076992, 0.810396, 17.327598], [0.69527, 3.049759, 17.936848], [2.076992, 5.432188, 18.452861], [0.69527, -0.615009, 19.150473], [2.076992, 1.679706, 19.903802], [0.69527, 4.024888, 20.475578], [2.076992, 6.334565, 21.094363], [0.69527, 1.134048, 0.386601], [2.076992, 3.443725, 1.005386], [0.69527, 5.788907, 1.577162], [2.076992, 8.083622, 2.330491], [0.69527, 2.036425, 3.028103], [2.076992, 4.418855, 3.544117], [0.69527, 6.658217, 4.153366], [2.076992, 2.569524, 5.31462], [2.076992, 7.167087, 15.620691], [0.69527, 1.235042, 15.027738], [2.076992, 3.478372, 14.340976], [0.69527, 5.801239, 13.632337], [2.076992, -0.168265, 13.031997], [0.69527, 2.124905, 12.386437], [2.076992, 4.421318, 11.703993], [0.69527, 6.730437, 11.05559], [2.076992, 0.738176, 10.425375], [0.69527, 3.047296, 9.776971], [2.076992, 5.343708, 9.094527], [0.69527, 7.636878, 8.448967], [2.076992, 1.667375, 7.848627], [0.69527, 3.990242, 7.139988], [2.076992, 6.233572, 6.453226], [0.69527, 0.301526, 5.860273], [3.458714, 4.89909, 16.166344], [4.840436, 0.810396, 17.327598], [3.458714, 3.049759, 17.936848], [4.840436, 5.432188, 18.452861], [3.458714, -0.615009, 19.150473], [4.840436, 1.679706, 19.903802], [3.458714, 4.024888, 20.475578], [4.840436, 6.334565, 21.094363], [3.458714, 1.134048, 0.386601], [4.840436, 3.443725, 1.005386], [3.458714, 5.788907, 1.577162], [4.840436, 8.083622, 2.330491], [3.458714, 2.036425, 3.028103], [4.840436, 4.418855, 3.544117], [3.458714, 6.658217, 4.153366], [4.840436, 2.569524, 5.31462], [4.840436, 7.167087, 15.620691], [3.458714, 1.235042, 15.027738], [4.840436, 3.478372, 14.340976], [3.458714, 5.801239, 13.632337], [4.840436, -0.168265, 13.031997], [3.458714, 2.124905, 12.386437], [4.840436, 4.421318, 11.703993], [3.458714, 6.730437, 11.05559], [4.840436, 0.738176, 10.425375], [3.458714, 3.047296, 9.776971], [4.840436, 5.343708, 9.094527], [3.458714, 7.636878, 8.448967], [4.840436, 1.667375, 7.848627], [3.458714, 3.990242, 7.139988], [4.840436, 6.233572, 6.453226], [3.458714, 0.301526, 5.860273], [6.222158, 4.89909, 16.166344], [7.60388, 0.810396, 17.327598], [6.222158, 3.049759, 17.936848], [7.60388, 5.432188, 18.452861], [6.222158, -0.615009, 19.150473], [7.60388, 1.679706, 19.903802], [6.222158, 4.024888, 20.475578], [7.60388, 6.334565, 21.094363], [6.222158, 1.134048, 0.386601], [7.60388, 3.443725, 1.005386], [6.222158, 5.788907, 1.577162], [7.60388, 8.083622, 2.330491], [6.222158, 2.036425, 3.028103], [7.60388, 4.418855, 3.544117], [6.222158, 6.658217, 4.153366], [7.60388, 2.569524, 5.31462], [7.60388, 7.167087, 15.620691], [6.222158, 1.235042, 15.027738], [7.60388, 3.478372, 14.340976], [6.222158, 5.801239, 13.632337], [7.60388, -0.168265, 13.031997], [6.222158, 2.124905, 12.386437], [7.60388, 4.421318, 11.703993], [6.222158, 6.730437, 11.05559], [7.60388, 0.738176, 10.425375], [6.222158, 3.047296, 9.776971], [7.60388, 5.343708, 9.094527], [6.222158, 7.636878, 8.448967], [7.60388, 1.667375, 7.848627], [6.222158, 3.990242, 7.139988], [7.60388, 6.233572, 6.453226], [6.222158, 0.301526, 5.860273]]}}, {"cell": "Σ9(221) tilt boundary with one Hg", "site": "in place of one Pd, 0.1 Å from site 5, with like sites only 2.76 Å apart, 12 neighbours at 2.75–3.25 Å and the next at 3.71", "energy_from_the_grain_eV": -0.146, "k_mesh": [4, 4, 2], "energy_eV": -677466.0234009639, "stress_GPa": [[0.7699, -0.0, -0.0], [-0.0, -0.2263, -0.0716], [-0.0, -0.0716, -1.1139]], "total_site_moment_bohr_magnetons": 0.0, "start_made_by": "relaxation in the learned potential PET-OMat", "start_angstrom": {"symbols": ["Pd", "Pd", "Pd", "Pd", "Pd", "Pd", "Pd", "Pd", "Pd", "Pd", "Pd", "Pd", "Pd", "Pd", "Pd", "Pd", "Pd", "Pd", "Pd", "Pd", "Pd", "Pd", "Pd", "Pd", "Pd", "Pd", "Pd", "Pd", "Pd", "Pd", "Pd", "Pd", "Pd", "Pd", "Pd", "Pd", "Pd", "Pd", "Pd", "Pd", "Pd", "Pd", "Pd", "Pd", "Hg", "Pd", "Pd", "Pd", "Pd", "Pd", "Pd", "Pd", "Pd", "Pd", "Pd", "Pd", "Pd", "Pd", "Pd", "Pd", "Pd", "Pd", "Pd", "Pd", "Pd", "Pd", "Pd", "Pd", "Pd", "Pd", "Pd", "Pd", "Pd", "Pd", "Pd", "Pd", "Pd", "Pd", "Pd", "Pd", "Pd", "Pd", "Pd", "Pd", "Pd", "Pd", "Pd", "Pd", "Pd", "Pd", "Pd", "Pd", "Pd", "Pd", "Pd", "Pd"], "cell": [[8.290332, 0.0, 0.0], [0.0, 8.290332, 0.0], [0.0, -0.829033, 21.45435]], "positions": [[0.696311, 4.900441, 16.166008], [2.077302, 0.807165, 17.32689], [0.694697, 3.041047, 17.926511], [2.077713, 5.416464, 18.44656], [0.697256, -0.629828, 19.139887], [2.075916, 1.66433, 19.896702], [0.692666, 4.000868, 20.46315], [2.076485, 6.302089, 21.071238], [0.693803, 1.113076, 0.372659], [2.06973, 3.418111, 1.008651], [0.688199, 5.7477, 1.562653], [2.053613, 8.017622, 2.27258], [0.678712, 2.000788, 3.059344], [2.069061, 4.443102, 3.552477], [0.686138, 6.675646, 4.156754], [2.057099, 2.627819, 5.37561], [2.078117, 7.16942, 15.625947], [0.695771, 1.245356, 15.035198], [2.077879, 3.487118, 14.343549], [0.696279, 5.81511, 13.640214], [2.077822, -0.152329, 13.043493], [0.695896, 2.139479, 12.393788], [2.077691, 4.440389, 11.716828], [0.696739, 6.755187, 11.070939], [2.077809, 0.75825, 10.43719], [0.69505, 3.071893, 9.793739], [2.077908, 5.375643, 9.116824], [0.697941, 7.663821, 8.454314], [2.075881, 1.692773, 7.87126], [0.687345, 4.038574, 7.182072], [2.078762, 6.262367, 6.456783], [0.696072, 0.331577, 5.857053], [3.459658, 4.898777, 16.166884], [4.842015, 0.807165, 17.32689], [3.459658, 3.041075, 17.930823], [4.841603, 5.416464, 18.44656], [3.459658, -0.632456, 19.129894], [4.8434, 1.66433, 19.896702], [3.459658, 3.994953, 20.470589], [4.842831, 6.302089, 21.071238], [3.459658, 1.102967, 0.351457], [4.849586, 3.418111, 1.008651], [3.459658, 5.755738, 1.56365], [4.865703, 8.017622, 2.27258], [3.459658, 1.947757, 3.091926], [4.850255, 4.443102, 3.552477], [3.459658, 6.691475, 4.15089], [4.862217, 2.627819, 5.37561], [4.841199, 7.16942, 15.625947], [3.459658, 1.245206, 15.034841], [4.841437, 3.487118, 14.343549], [3.459658, 5.814659, 13.640764], [4.841494, -0.152329, 13.043493], [3.459658, 2.1395, 12.394364], [4.841625, 4.440389, 11.716828], [3.459658, 6.752805, 11.072171], [4.841507, 0.75825, 10.43719], [3.459658, 3.071809, 9.794094], [4.841408, 5.375643, 9.116824], [3.459658, 7.65895, 8.4641], [4.843435, 1.692773, 7.87126], [3.459658, 4.030445, 7.173761], [4.840554, 6.262367, 6.456783], [3.459658, 0.329786, 5.887867], [6.223005, 4.900441, 16.166008], [7.604824, 0.803606, 17.329101], [6.224619, 3.041047, 17.926511], [7.604824, 5.421648, 18.445722], [6.222061, -0.629828, 19.139887], [7.604824, 1.663862, 19.897339], [6.22665, 4.000868, 20.46315], [7.604824, 6.310695, 21.081016], [6.225513, 1.113076, 0.372659], [7.604824, 3.405926, 1.008985], [6.231117, 5.7477, 1.562653], [7.604824, 8.055633, 2.304407], [6.240604, 2.000788, 3.059344], [7.604824, 4.415385, 3.537695], [6.233178, 6.675646, 4.156754], [7.604824, 2.616032, 5.347429], [7.604824, 7.169498, 15.625169], [6.223545, 1.245356, 15.035198], [7.604824, 3.487397, 14.343714], [6.223037, 5.81511, 13.640214], [7.604824, -0.151953, 13.042308], [6.22342, 2.139479, 12.393788], [7.604824, 4.440937, 11.717998], [6.222577, 6.755187, 11.070939], [7.604824, 0.758481, 10.432617], [6.224267, 3.071893, 9.793739], [7.604824, 5.381826, 9.124116], [6.221375, 7.663821, 8.454314], [7.604824, 1.691882, 7.860134], [6.231971, 4.038574, 7.182072], [7.604824, 6.271058, 6.465504], [6.223244, 0.331577, 5.857053]]}, "relaxed_by_dft_angstrom": {"symbols": ["Pd", "Pd", "Pd", "Pd", "Pd", "Pd", "Pd", "Pd", "Pd", "Pd", "Pd", "Pd", "Pd", "Pd", "Pd", "Pd", "Pd", "Pd", "Pd", "Pd", "Pd", "Pd", "Pd", "Pd", "Pd", "Pd", "Pd", "Pd", "Pd", "Pd", "Pd", "Pd", "Pd", "Pd", "Pd", "Pd", "Pd", "Pd", "Pd", "Pd", "Pd", "Pd", "Pd", "Pd", "Hg", "Pd", "Pd", "Pd", "Pd", "Pd", "Pd", "Pd", "Pd", "Pd", "Pd", "Pd", "Pd", "Pd", "Pd", "Pd", "Pd", "Pd", "Pd", "Pd", "Pd", "Pd", "Pd", "Pd", "Pd", "Pd", "Pd", "Pd", "Pd", "Pd", "Pd", "Pd", "Pd", "Pd", "Pd", "Pd", "Pd", "Pd", "Pd", "Pd", "Pd", "Pd", "Pd", "Pd", "Pd", "Pd", "Pd", "Pd", "Pd", "Pd", "Pd", "Pd"], "cell": [[8.290332, 0.0, 0.0], [0.0, 8.290332, 0.0], [0.0, -0.829033, 21.45435]], "positions": [[0.69639, 4.905564, 16.166442], [2.077464, 0.784775, 17.334226], [0.695594, 3.028671, 17.916206], [2.077741, 5.403037, 18.446829], [0.696425, -0.640296, 19.1471], [2.076053, 1.662279, 19.898393], [0.693111, 3.99647, 20.45986], [2.075998, 6.302317, 21.078001], [0.694591, 1.11569, 0.371862], [2.072185, 3.424585, 1.011422], [0.688461, 5.75473, 1.56351], [2.056035, 8.032761, 2.279547], [0.681894, 2.020558, 3.054749], [2.071634, 4.450813, 3.555484], [0.686357, 6.690557, 4.15413], [2.063551, 2.617733, 5.366622], [2.078816, 7.16796, 15.611724], [0.695773, 1.24551, 15.044642], [2.077419, 3.489088, 14.347223], [0.696062, 5.816276, 13.633665], [2.078025, -0.150016, 13.037938], [0.696076, 2.144226, 12.402053], [2.078027, 4.439859, 11.718047], [0.696841, 6.749977, 11.060699], [2.077987, 0.763428, 10.446578], [0.695322, 3.072747, 9.79028], [2.07693, 5.370366, 9.107385], [0.697688, 7.662778, 8.462672], [2.076427, 1.691973, 7.873963], [0.6881, 4.034359, 7.171216], [2.079124, 6.262965, 6.451228], [0.695336, 0.330625, 5.872737], [3.459658, 4.902233, 16.166391], [4.841852, 0.784775, 17.334226], [3.459658, 3.028641, 17.922911], [4.841575, 5.403037, 18.446829], [3.459658, -0.642496, 19.138971], [4.843263, 1.662279, 19.898393], [3.459658, 3.993007, 20.468333], [4.843318, 6.302317, 21.078001], [3.459658, 1.108404, 0.353118], [4.847131, 3.424585, 1.011422], [3.459658, 5.765655, 1.562891], [4.863281, 8.032761, 2.279547], [3.459658, 1.96216, 3.081287], [4.847682, 4.450813, 3.555484], [3.459658, 6.697275, 4.147953], [4.855765, 2.617733, 5.366622], [4.8405, 7.16796, 15.611724], [3.459658, 1.245525, 15.044191], [4.841897, 3.489088, 14.347223], [3.459658, 5.815565, 13.632853], [4.841291, -0.150016, 13.037938], [3.459658, 2.144718, 12.402604], [4.841289, 4.439859, 11.718047], [3.459658, 6.748218, 11.0602], [4.841329, 0.763428, 10.446578], [3.459658, 3.071631, 9.790328], [4.842386, 5.370366, 9.107385], [3.459658, 7.65827, 8.467054], [4.84289, 1.691973, 7.873963], [3.459658, 4.027815, 7.170429], [4.840192, 6.262965, 6.451228], [3.459658, 0.329205, 5.893998], [6.222926, 4.905564, 16.166442], [7.604824, 0.782138, 17.336226], [6.223722, 3.028671, 17.916206], [7.604824, 5.406587, 18.44711], [6.222891, -0.640296, 19.1471], [7.604824, 1.66287, 19.899558], [6.226205, 3.99647, 20.45986], [7.604824, 6.307528, 21.086144], [6.224725, 1.11569, 0.371862], [7.604824, 3.412574, 1.01362], [6.230855, 5.75473, 1.56351], [7.604824, 8.069463, 2.304243], [6.237422, 2.020558, 3.054749], [7.604824, 4.428437, 3.54576], [6.232959, 6.690557, 4.15413], [7.604824, 2.605047, 5.343845], [7.604824, 7.169249, 15.611051], [6.223543, 1.24551, 15.044642], [7.604824, 3.489044, 14.348677], [6.223254, 5.816276, 13.633665], [7.604824, -0.149893, 13.036546], [6.22324, 2.144226, 12.402053], [7.604824, 4.439843, 11.719602], [6.222475, 6.749977, 11.060699], [7.604824, 0.76454, 10.443682], [6.223994, 3.072747, 9.79028], [7.604824, 5.375483, 9.114929], [6.221628, 7.662778, 8.462672], [7.604824, 1.692327, 7.865976], [6.231216, 4.034359, 7.171216], [7.604824, 6.271703, 6.46171], [6.22398, 0.330625, 5.872737]]}}, {"cell": "Σ9(221) tilt boundary with one Hg", "site": "in place of one Pd, 0.2 Å from site 3, with like sites only 2.76 Å apart, 11 neighbours at 2.64–3.12 Å and the next at 3.68", "energy_from_the_grain_eV": -0.129, "k_mesh": [4, 4, 2], "energy_eV": -677466.0084737027, "stress_GPa": [[0.8312, -0.0, -0.0], [-0.0, -0.3016, -0.1453], [-0.0, -0.1453, -1.0344]], "total_site_moment_bohr_magnetons": 0.0, "start_made_by": "relaxation in the learned potential PET-OMat", "start_angstrom": {"symbols": ["Pd", "Pd", "Pd", "Pd", "Pd", "Pd", "Pd", "Pd", "Pd", "Pd", "Pd", "Pd", "Pd", "Pd", "Pd", "Pd", "Pd", "Pd", "Pd", "Pd", "Pd", "Pd", "Pd", "Pd", "Pd", "Pd", "Pd", "Pd", "Pd", "Pd", "Pd", "Pd", "Pd", "Pd", "Pd", "Pd", "Pd", "Pd", "Pd", "Pd", "Pd", "Pd", "Pd", "Pd", "Pd", "Pd", "Pd", "Pd", "Pd", "Pd", "Pd", "Pd", "Pd", "Pd", "Pd", "Pd", "Pd", "Pd", "Pd", "Pd", "Pd", "Pd", "Pd", "Pd", "Pd", "Pd", "Pd", "Pd", "Pd", "Pd", "Pd", "Pd", "Pd", "Pd", "Pd", "Pd", "Pd", "Pd", "Pd", "Pd", "Hg", "Pd", "Pd", "Pd", "Pd", "Pd", "Pd", "Pd", "Pd", "Pd", "Pd", "Pd", "Pd", "Pd", "Pd", "Pd"], "cell": [[8.290332, 0.0, 0.0], [0.0, 8.290332, 0.0], [0.0, -0.829033, 21.45435]], "positions": [[0.720622, 4.779516, 16.14053], [2.074223, 0.864504, 17.324861], [0.720981, 3.108646, 18.039028], [2.080672, 5.496965, 18.41862], [0.689136, -0.564284, 19.141841], [2.082024, 1.706985, 19.936472], [0.699404, 4.080235, 20.513796], [2.078542, 6.378663, 21.088615], [0.696922, 1.162965, 0.404139], [2.079593, 3.47693, 1.021741], [0.696079, 5.82706, 1.589778], [2.078246, 8.111299, 2.341039], [0.696936, 2.061401, 3.037085], [2.078406, 4.439651, 3.555875], [0.696601, 6.676882, 4.156324], [2.077994, 2.574506, 5.31608], [2.102046, 7.134018, 15.662609], [0.707323, 1.211763, 15.019006], [2.089003, 3.437735, 14.288672], [0.699493, 5.770315, 13.638325], [2.079065, -0.202968, 13.037263], [0.695768, 2.083904, 12.364523], [2.079484, 4.397674, 11.688068], [0.695607, 6.710869, 11.062028], [2.076635, 0.710986, 10.412111], [0.695756, 3.028763, 9.769879], [2.077453, 5.332472, 9.092235], [0.695989, 7.621465, 8.443675], [2.077644, 1.657518, 7.843591], [0.695966, 3.985995, 7.14195], [2.078177, 6.227443, 6.447744], [0.696845, 0.30497, 5.863163], [3.459658, 4.831929, 16.137673], [4.845093, 0.864504, 17.324861], [3.459658, 3.082566, 17.982035], [4.838644, 5.496965, 18.41862], [3.459658, -0.566587, 19.145964], [4.837292, 1.706985, 19.936472], [3.459658, 4.074083, 20.481235], [4.840774, 6.378663, 21.088615], [3.459658, 1.160524, 0.402503], [4.839723, 3.47693, 1.021741], [3.459658, 5.822818, 1.577902], [4.84107, 8.111299, 2.341039], [3.459658, 2.061403, 3.033896], [4.840909, 4.439651, 3.555875], [3.459658, 6.675219, 4.151948], [4.841322, 2.574506, 5.31608], [4.81727, 7.134018, 15.662609], [3.459658, 1.197071, 15.012575], [4.830313, 3.437735, 14.288672], [3.459658, 5.779929, 13.630414], [4.840251, -0.202968, 13.037263], [3.459658, 2.083605, 12.355323], [4.839832, 4.397674, 11.688068], [3.459658, 6.710704, 11.052436], [4.842681, 0.710986, 10.412111], [3.459658, 3.028039, 9.763808], [4.841862, 5.332472, 9.092235], [3.459658, 7.622646, 8.440352], [4.841672, 1.657518, 7.843591], [3.459658, 3.986058, 7.138825], [4.841139, 6.227443, 6.447744], [3.459658, 0.304646, 5.859781], [6.198694, 4.779516, 16.14053], [7.604824, 0.984178, 17.353767], [6.198335, 3.108646, 18.039028], [7.604824, 5.463946, 18.442719], [6.23018, -0.564284, 19.141841], [7.604824, 1.719982, 19.952867], [6.219911, 4.080235, 20.513796], [7.604824, 6.382962, 21.09361], [6.222394, 1.162965, 0.404139], [7.604824, 3.478131, 1.034443], [6.223237, 5.82706, 1.589778], [7.604824, 8.11392, 2.344487], [6.22238, 2.061401, 3.037085], [7.604824, 4.440377, 3.565373], [6.222715, 6.676882, 4.156324], [7.604824, 2.571605, 5.31956], [7.604824, 7.115141, 15.817185], [6.211992, 1.211763, 15.019006], [7.604824, 3.431919, 14.305774], [6.219823, 5.770315, 13.638325], [7.604824, -0.203759, 13.050768], [6.223548, 2.083904, 12.364523], [7.604824, 4.396898, 11.698738], [6.223709, 6.710869, 11.062028], [7.604824, 0.711598, 10.412959], [6.22356, 3.028763, 9.769879], [7.604824, 5.331951, 9.098423], [6.223327, 7.621465, 8.443675], [7.604824, 1.656936, 7.845817], [6.22335, 3.985995, 7.14195], [7.604824, 6.227364, 6.450563], [6.222471, 0.30497, 5.863163]]}, "relaxed_by_dft_angstrom": {"symbols": ["Pd", "Pd", "Pd", "Pd", "Pd", "Pd", "Pd", "Pd", "Pd", "Pd", "Pd", "Pd", "Pd", "Pd", "Pd", "Pd", "Pd", "Pd", "Pd", "Pd", "Pd", "Pd", "Pd", "Pd", "Pd", "Pd", "Pd", "Pd", "Pd", "Pd", "Pd", "Pd", "Pd", "Pd", "Pd", "Pd", "Pd", "Pd", "Pd", "Pd", "Pd", "Pd", "Pd", "Pd", "Pd", "Pd", "Pd", "Pd", "Pd", "Pd", "Pd", "Pd", "Pd", "Pd", "Pd", "Pd", "Pd", "Pd", "Pd", "Pd", "Pd", "Pd", "Pd", "Pd", "Pd", "Pd", "Pd", "Pd", "Pd", "Pd", "Pd", "Pd", "Pd", "Pd", "Pd", "Pd", "Pd", "Pd", "Pd", "Pd", "Hg", "Pd", "Pd", "Pd", "Pd", "Pd", "Pd", "Pd", "Pd", "Pd", "Pd", "Pd", "Pd", "Pd", "Pd", "Pd"], "cell": [[8.290332, 0.0, 0.0], [0.0, 8.290332, 0.0], [0.0, -0.829033, 21.45435]], "positions": [[0.721016, 4.788318, 16.142823], [2.076764, 0.845601, 17.330393], [0.7162, 3.093164, 18.024643], [2.082119, 5.482615, 18.423508], [0.692255, -0.575798, 19.147765], [2.080662, 1.705668, 19.93371], [0.698391, 4.074798, 20.505867], [2.078669, 6.373444, 21.094892], [0.698106, 1.165379, 0.401147], [2.078993, 3.479849, 1.024703], [0.695798, 5.827066, 1.586167], [2.078663, 8.121344, 2.335295], [0.69679, 2.072067, 3.042238], [2.077534, 4.450317, 3.563277], [0.696928, 6.697346, 4.148127], [2.078629, 2.575916, 5.319357], [2.09849, 7.136809, 15.645284], [0.705647, 1.211726, 15.025915], [2.089197, 3.444067, 14.292835], [0.697517, 5.770304, 13.631078], [2.077678, -0.199613, 13.032082], [0.695803, 2.088104, 12.373365], [2.07994, 4.397397, 11.6884], [0.694547, 6.706275, 11.054618], [2.077472, 0.713985, 10.422699], [0.69577, 3.026122, 9.768525], [2.076964, 5.328883, 9.086432], [0.695893, 7.618558, 8.447802], [2.077713, 1.654238, 7.849547], [0.695654, 3.984791, 7.144564], [2.077511, 6.228004, 6.438164], [0.696239, 0.309105, 5.872296], [3.459658, 4.844823, 16.141486], [4.842552, 0.845601, 17.330393], [3.459658, 3.06989, 17.970698], [4.837197, 5.482615, 18.423508], [3.459658, -0.576855, 19.15067], [4.838654, 1.705668, 19.93371], [3.459658, 4.068703, 20.478155], [4.840647, 6.373444, 21.094892], [3.459658, 1.164082, 0.397329], [4.840323, 3.479849, 1.024703], [3.459658, 5.822694, 1.578315], [4.840653, 8.121344, 2.335295], [3.459658, 2.074388, 3.03691], [4.841782, 4.450317, 3.563277], [3.459658, 6.694178, 4.144651], [4.840687, 2.575916, 5.319357], [4.820826, 7.136809, 15.645284], [3.459658, 1.203275, 15.020049], [4.830118, 3.444067, 14.292835], [3.459658, 5.784186, 13.623941], [4.841638, -0.199613, 13.032082], [3.459658, 2.089621, 12.362836], [4.839376, 4.397397, 11.6884], [3.459658, 6.706028, 11.042954], [4.841844, 0.713985, 10.422699], [3.459658, 3.027248, 9.759756], [4.842352, 5.328883, 9.086432], [3.459658, 7.619827, 8.443421], [4.841603, 1.654238, 7.849547], [3.459658, 3.985546, 7.139974], [4.841805, 6.228004, 6.438164], [3.459658, 0.307775, 5.869748], [6.1983, 4.788318, 16.142823], [7.604824, 0.947101, 17.365958], [6.203115, 3.093164, 18.024643], [7.604824, 5.456899, 18.438599], [6.227061, -0.575798, 19.147765], [7.604824, 1.714838, 19.9579], [6.220925, 4.074798, 20.505867], [7.604824, 6.379763, 21.096847], [6.22121, 1.165379, 0.401147], [7.604824, 3.480246, 1.038726], [6.223518, 5.827066, 1.586167], [7.604824, 8.122935, 2.337535], [6.222525, 2.072067, 3.042238], [7.604824, 4.453105, 3.570762], [6.222388, 6.697346, 4.148127], [7.604824, 2.576409, 5.3221], [7.604824, 7.112516, 15.793673], [6.213669, 1.211726, 15.025915], [7.604824, 3.433207, 14.31324], [6.221799, 5.770304, 13.631078], [7.604824, -0.202462, 13.04926], [6.223513, 2.088104, 12.373365], [7.604824, 4.393142, 11.702546], [6.224769, 6.706275, 11.054618], [7.604824, 0.713442, 10.424771], [6.223546, 3.026122, 9.768525], [7.604824, 5.327941, 9.094758], [6.223423, 7.618558, 8.447802], [7.604824, 1.653805, 7.852078], [6.223662, 3.984791, 7.144564], [7.604824, 6.227498, 6.440371], [6.223076, 0.309105, 5.872296]]}}, {"cell": "Σ9(221) tilt boundary with one Hg", "site": "in place of one Pd, 0.1 Å from site 6, with like sites only 2.76 Å apart, 11 neighbours at 2.73–2.93 Å and the next at 3.76", "energy_from_the_grain_eV": -0.087, "k_mesh": [4, 4, 2], "energy_eV": -677465.9669792849, "stress_GPa": [[0.732, -0.0, -0.0], [-0.0, -0.4126, 0.0546], [-0.0, 0.0546, -1.0211]], "total_site_moment_bohr_magnetons": 0.0, "start_made_by": "relaxation in the learned potential PET-OMat", "start_angstrom": {"symbols": ["Pd", "Pd", "Pd", "Pd", "Pd", "Pd", "Pd", "Pd", "Pd", "Pd", "Pd", "Pd", "Pd", "Pd", "Pd", "Pd", "Pd", "Pd", "Pd", "Pd", "Pd", "Pd", "Pd", "Pd", "Pd", "Pd", "Pd", "Pd", "Pd", "Pd", "Pd", "Pd", "Pd", "Pd", "Pd", "Pd", "Pd", "Pd", "Pd", "Pd", "Pd", "Pd", "Pd", "Pd", "Pd", "Pd", "Pd", "Pd", "Pd", "Pd", "Pd", "Pd", "Pd", "Pd", "Pd", "Pd", "Pd", "Pd", "Pd", "Pd", "Pd", "Pd", "Pd", "Pd", "Pd", "Pd", "Pd", "Pd", "Pd", "Pd", "Pd", "Pd", "Pd", "Pd", "Pd", "Hg", "Pd", "Pd", "Pd", "Pd", "Pd", "Pd", "Pd", "Pd", "Pd", "Pd", "Pd", "Pd", "Pd", "Pd", "Pd", "Pd", "Pd", "Pd", "Pd", "Pd"], "cell": [[8.290332, 0.0, 0.0], [0.0, 8.290332, 0.0], [0.0, -0.829033, 21.45435]], "positions": [[0.696812, 4.899078, 16.160108], [2.078601, 0.815545, 17.3265], [0.696507, 3.053853, 17.927698], [2.077285, 5.439639, 18.44429], [0.696613, -0.614192, 19.145001], [2.082623, 1.686228, 19.889148], [0.697707, 4.029918, 20.461674], [2.079285, 6.337423, 21.092425], [0.706206, 1.141693, 0.369214], [2.087886, 3.443368, 0.983506], [0.707985, 5.774764, 1.571872], [2.091488, 8.078421, 2.353272], [0.719944, 2.101449, 3.01437], [2.101848, 4.414652, 3.527928], [0.718732, 6.576945, 4.218945], [2.078263, 2.579386, 5.320293], [2.077565, 7.16926, 15.627529], [0.695957, 1.240308, 15.031717], [2.078147, 3.481376, 14.340947], [0.696215, 5.807141, 13.636012], [2.077802, -0.162646, 13.041908], [0.696209, 2.129391, 12.391497], [2.077771, 4.425298, 11.710412], [0.696115, 6.738844, 11.068176], [2.077277, 0.746804, 10.437431], [0.695674, 3.051496, 9.782523], [2.077946, 5.349528, 9.11344], [0.696092, 7.651077, 8.468399], [2.076739, 1.674754, 7.854134], [0.695947, 3.997661, 7.148374], [2.088018, 6.250145, 6.504308], [0.698195, 0.303501, 5.861742], [3.459658, 4.900716, 16.162665], [4.840715, 0.815545, 17.3265], [3.459658, 3.057221, 17.928444], [4.842032, 5.439639, 18.44429], [3.459658, -0.612419, 19.14716], [4.836693, 1.686228, 19.889148], [3.459658, 4.033947, 20.463903], [4.840032, 6.337423, 21.092425], [3.459658, 1.129912, 0.384846], [4.831431, 3.443368, 0.983506], [3.459658, 5.797478, 1.572229], [4.827828, 8.078421, 2.353272], [3.459658, 2.032927, 3.027579], [4.817468, 4.414652, 3.527928], [3.459658, 6.64377, 4.185383], [4.841053, 2.579386, 5.320293], [4.841751, 7.16926, 15.627529], [3.459658, 1.239532, 15.03109], [4.841169, 3.481376, 14.340947], [3.459658, 5.806259, 13.637374], [4.841515, -0.162646, 13.041908], [3.459658, 2.129227, 12.392465], [4.841545, 4.425298, 11.710412], [3.459658, 6.7381, 11.070233], [4.842039, 0.746804, 10.437431], [3.459658, 3.050645, 9.784156], [4.84137, 5.349528, 9.11344], [3.459658, 7.654643, 8.474979], [4.842577, 1.674754, 7.854134], [3.459658, 3.993615, 7.153067], [4.831299, 6.250145, 6.504308], [3.459658, 0.311, 5.868028], [6.222504, 4.899078, 16.160108], [7.604824, 0.814323, 17.327345], [6.22281, 3.053853, 17.927698], [7.604824, 5.437509, 18.437361], [6.222703, -0.614192, 19.145001], [7.604824, 1.683363, 19.893675], [6.221609, 4.029918, 20.461674], [7.604824, 6.332174, 21.086595], [6.21311, 1.141693, 0.369214], [7.604824, 3.452154, 0.983236], [6.211331, 5.774764, 1.571872], [7.604824, 8.101449, 2.426991], [6.199372, 2.101449, 3.01437], [7.604824, 4.410979, 3.532246], [6.200584, 6.576945, 4.218945], [7.604824, 2.570992, 5.319222], [7.604824, 7.168464, 15.627648], [6.223359, 1.240308, 15.031717], [7.604824, 3.481654, 14.339247], [6.223101, 5.807141, 13.636012], [7.604824, -0.161949, 13.041323], [6.223107, 2.129391, 12.391497], [7.604824, 4.425985, 11.709478], [6.223201, 6.738844, 11.068176], [7.604824, 0.746882, 10.435232], [6.223643, 3.051496, 9.782523], [7.604824, 5.34995, 9.112119], [6.223225, 7.651077, 8.468399], [7.604824, 1.673421, 7.852005], [6.22337, 3.997661, 7.148374], [7.604824, 6.249351, 6.498149], [6.221121, 0.303501, 5.861742]]}, "relaxed_by_dft_angstrom": {"symbols": ["Pd", "Pd", "Pd", "Pd", "Pd", "Pd", "Pd", "Pd", "Pd", "Pd", "Pd", "Pd", "Pd", "Pd", "Pd", "Pd", "Pd", "Pd", "Pd", "Pd", "Pd", "Pd", "Pd", "Pd", "Pd", "Pd", "Pd", "Pd", "Pd", "Pd", "Pd", "Pd", "Pd", "Pd", "Pd", "Pd", "Pd", "Pd", "Pd", "Pd", "Pd", "Pd", "Pd", "Pd", "Pd", "Pd", "Pd", "Pd", "Pd", "Pd", "Pd", "Pd", "Pd", "Pd", "Pd", "Pd", "Pd", "Pd", "Pd", "Pd", "Pd", "Pd", "Pd", "Pd", "Pd", "Pd", "Pd", "Pd", "Pd", "Pd", "Pd", "Pd", "Pd", "Pd", "Pd", "Hg", "Pd", "Pd", "Pd", "Pd", "Pd", "Pd", "Pd", "Pd", "Pd", "Pd", "Pd", "Pd", "Pd", "Pd", "Pd", "Pd", "Pd", "Pd", "Pd", "Pd"], "cell": [[8.290332, 0.0, 0.0], [0.0, 8.290332, 0.0], [0.0, -0.829033, 21.45435]], "positions": [[0.695982, 4.906227, 16.161483], [2.07824, 0.791767, 17.333856], [0.696288, 3.040588, 17.916618], [2.077392, 5.42305, 18.445218], [0.695572, -0.626263, 19.154145], [2.082893, 1.68428, 19.887535], [0.697871, 4.024153, 20.460389], [2.078365, 6.330661, 21.0972], [0.706027, 1.143101, 0.365973], [2.085803, 3.443318, 0.988479], [0.704661, 5.77719, 1.573455], [2.089778, 8.085194, 2.341605], [0.717657, 2.099719, 3.023], [2.096354, 4.425631, 3.533176], [0.718741, 6.606173, 4.205837], [2.080806, 2.582566, 5.321004], [2.077136, 7.168958, 15.61225], [0.695915, 1.241124, 15.042113], [2.078425, 3.484011, 14.346094], [0.696171, 5.808645, 13.629715], [2.077444, -0.15969, 13.036665], [0.69617, 2.134291, 12.400177], [2.077365, 4.425025, 11.713126], [0.696106, 6.734988, 11.057866], [2.07705, 0.752502, 10.446712], [0.696117, 3.052539, 9.780016], [2.078164, 5.346666, 9.106276], [0.696145, 7.650758, 8.472042], [2.07713, 1.674866, 7.858968], [0.695737, 3.999344, 7.146143], [2.086316, 6.254047, 6.494131], [0.697225, 0.309891, 5.872472], [3.459658, 4.908896, 16.163366], [4.841076, 0.791767, 17.333856], [3.459658, 3.042649, 17.91301], [4.841924, 5.42305, 18.445218], [3.459658, -0.626008, 19.151824], [4.836423, 1.68428, 19.887535], [3.459658, 4.026091, 20.459092], [4.840951, 6.330661, 21.0972], [3.459658, 1.130502, 0.377074], [4.833513, 3.443318, 0.988479], [3.459658, 5.793875, 1.569687], [4.829539, 8.085194, 2.341605], [3.459658, 2.044154, 3.029433], [4.822963, 4.425631, 3.533176], [3.459658, 6.662467, 4.177076], [4.83851, 2.582566, 5.321004], [4.84218, 7.168958, 15.61225], [3.459658, 1.240253, 15.041079], [4.840892, 3.484011, 14.346094], [3.459658, 5.8082, 13.629987], [4.841873, -0.15969, 13.036665], [3.459658, 2.133828, 12.401251], [4.841951, 4.425025, 11.713126], [3.459658, 6.73462, 11.060804], [4.842266, 0.752502, 10.446712], [3.459658, 3.051308, 9.783369], [4.841152, 5.346666, 9.106276], [3.459658, 7.65313, 8.479843], [4.842187, 1.674866, 7.858968], [3.459658, 3.995194, 7.153719], [4.833, 6.254047, 6.494131], [3.459658, 0.313875, 5.877731], [6.223335, 4.906227, 16.161483], [7.604824, 0.791819, 17.336906], [6.223028, 3.040588, 17.916618], [7.604824, 5.418824, 18.444118], [6.223745, -0.626263, 19.154145], [7.604824, 1.683005, 19.896407], [6.221445, 4.024153, 20.460389], [7.604824, 6.328687, 21.094904], [6.213289, 1.143101, 0.365973], [7.604824, 3.451997, 0.990097], [6.214655, 5.77719, 1.573455], [7.604824, 8.112756, 2.412134], [6.20166, 2.099719, 3.023], [7.604824, 4.41945, 3.540615], [6.200575, 6.606173, 4.205837], [7.604824, 2.573737, 5.319536], [7.604824, 7.169209, 15.614101], [6.223401, 1.241124, 15.042113], [7.604824, 3.483717, 14.344515], [6.223145, 5.808645, 13.629715], [7.604824, -0.159309, 13.036888], [6.223147, 2.134291, 12.400177], [7.604824, 4.425433, 11.712269], [6.22321, 6.734988, 11.057866], [7.604824, 0.751875, 10.445232], [6.223199, 3.052539, 9.780016], [7.604824, 5.346134, 9.105754], [6.223172, 7.650758, 8.472042], [7.604824, 1.673536, 7.858058], [6.22358, 3.999344, 7.146143], [7.604824, 6.252946, 6.487707], [6.222092, 0.309891, 5.872472]]}}, {"cell": "clean Σ5(100) twist boundary", "k_mesh": [4, 4, 2], "energy_eV": -698565.9906423743, "stress_GPa": [[2.1605, 0.0, -0.0], [0.0, 2.1605, -0.0], [-0.0, -0.0, -0.3227]], "total_site_moment_bohr_magnetons": 0.0, "start_made_by": "relaxation in the learned potential PET-OMat", "start_angstrom": {"symbols": ["Pd", "Pd", "Pd", "Pd", "Pd", "Pd", "Pd", "Pd", "Pd", "Pd", "Pd", "Pd", "Pd", "Pd", "Pd", "Pd", "Pd", "Pd", "Pd", "Pd", "Pd", "Pd", "Pd", "Pd", "Pd", "Pd", "Pd", "Pd", "Pd", "Pd", "Pd", "Pd", "Pd", "Pd", "Pd", "Pd", "Pd", "Pd", "Pd", "Pd", "Pd", "Pd", "Pd", "Pd", "Pd", "Pd", "Pd", "Pd", "Pd", "Pd", "Pd", "Pd", "Pd", "Pd", "Pd", "Pd", "Pd", "Pd", "Pd", "Pd", "Pd", "Pd", "Pd", "Pd", "Pd", "Pd", "Pd", "Pd", "Pd", "Pd", "Pd", "Pd", "Pd", "Pd", "Pd", "Pd", "Pd", "Pd", "Pd", "Pd", "Pd", "Pd", "Pd", "Pd", "Pd", "Pd", "Pd", "Pd", "Pd", "Pd", "Pd", "Pd", "Pd", "Pd", "Pd", "Pd", "Pd", "Pd", "Pd", "Pd"], "cell": [[8.290332, -2.763444, 0.0], [2.763444, 8.290332, 0.0], [0.0, 0.0, 20.149965]], "positions": [[8.56476, 2.975949, 16.29639], [3.108449, 2.921573, 16.29639], [2.983496, 5.668816, 16.29639], [0.290629, 0.087552, 16.29639], [8.57286, 0.150028, 16.052648], [9.954582, 4.295194, 18.255777], [4.441888, 4.322598, 18.193083], [7.218542, 1.517556, 18.193083], [1.636847, 1.545944, 18.193083], [1.650056, 4.267791, 18.193083], [0.291042, 0.158407, 0.010565], [8.57286, 0.150028, 0.010565], [8.564347, 2.905094, 0.010565], [3.037594, 2.921986, 0.010565], [3.054351, 5.668403, 0.010565], [1.636847, 1.545944, 1.978013], [1.650056, 4.267791, 1.978013], [9.954582, 4.295194, 1.915319], [4.441888, 4.322598, 1.978013], [7.218542, 1.517556, 1.978013], [3.108449, 2.921573, 3.874706], [2.983496, 5.668816, 3.874706], [5.817517, 2.850996, 3.874706], [8.57286, 0.150028, 4.118448], [8.56476, 2.975949, 3.874706], [8.25255, 2.039318, 13.949689], [2.171818, 3.233783, 13.949689], [9.954582, 4.295194, 14.193431], [6.683571, -0.170282, 13.949689], [0.602839, 1.024183, 13.949689], [1.945682, 5.154667, 12.052995], [4.146263, 3.435722, 12.052995], [6.331666, 1.813182, 12.052995], [8.57286, 0.150028, 11.990302], [8.050611, 4.013763, 12.052995], [6.626639, -0.1281, 10.085548], [0.560657, 0.967251, 10.085548], [8.294732, 2.09625, 10.085548], [2.22875, 3.191601, 10.085548], [9.954582, 4.295194, 10.085548], [8.57286, 0.150028, 8.180794], [2.523723, 1.250319, 8.118101], [1.945682, 5.154667, 8.118101], [4.146263, 3.435722, 8.118101], [6.331666, 1.813182, 8.118101], [2.171818, 3.233783, 6.221407], [9.954582, 4.295194, 5.977665], [6.683571, -0.170282, 6.221407], [0.602839, 1.024183, 6.221407], [8.25255, 2.039318, 6.221407], [3.037872, 0.212505, 16.29639], [8.635337, 5.685017, 16.29639], [5.74694, 0.141928, 16.29639], [5.817517, 2.850996, 16.29639], [5.809416, 5.676916, 16.052648], [4.427694, 1.53175, 18.255777], [7.205332, -1.20429, 18.193083], [4.455098, 7.044445, 18.193083], [7.163735, 4.309388, 18.193083], [4.4135, -1.259097, 18.193083], [5.81793, 2.921851, 0.010565], [5.809416, 5.676916, 0.010565], [3.037459, 0.14165, 0.010565], [8.564482, 5.68543, 0.010565], [5.817795, 0.141515, 0.010565], [7.163735, 4.309388, 1.978013], [4.4135, -1.259097, 1.978013], [4.427694, 1.53175, 1.915319], [7.205332, -1.20429, 1.978013], [4.455098, 7.044445, 1.978013], [8.635337, 5.685017, 3.874706], [5.74694, 0.141928, 3.874706], [0.290629, 0.087552, 3.874706], [5.809416, 5.676916, 4.118448], [3.037872, 0.212505, 3.874706], [2.725662, -0.724126, 13.949689], [7.698706, 5.997227, 13.949689], [4.427694, 1.53175, 14.193431], [3.920127, 5.356606, 13.949689], [6.129727, 3.787627, 13.949689], [4.709126, -0.372221, 12.052995], [6.909707, -2.091166, 12.052995], [3.568222, 7.34007, 12.052995], [5.809416, 5.676916, 11.990302], [2.523723, 1.250319, 12.052995], [3.863195, 5.398788, 10.085548], [6.087545, 3.730695, 10.085548], [2.767844, -0.667194, 10.085548], [7.755638, 5.955045, 10.085548], [4.427694, 1.53175, 10.085548], [5.809416, 5.676916, 8.180794], [8.050611, 4.013763, 8.118101], [4.709126, -0.372221, 8.118101], [6.909707, -2.091166, 8.118101], [3.568222, 7.34007, 8.118101], [7.698706, 5.997227, 6.221407], [4.427694, 1.53175, 5.977665], [3.920127, 5.356606, 6.221407], [6.129727, 3.787627, 6.221407], [2.725662, -0.724126, 6.221407]]}, "relaxed_by_dft_angstrom": {"symbols": ["Pd", "Pd", "Pd", "Pd", "Pd", "Pd", "Pd", "Pd", "Pd", "Pd", "Pd", "Pd", "Pd", "Pd", "Pd", "Pd", "Pd", "Pd", "Pd", "Pd", "Pd", "Pd", "Pd", "Pd", "Pd", "Pd", "Pd", "Pd", "Pd", "Pd", "Pd", "Pd", "Pd", "Pd", "Pd", "Pd", "Pd", "Pd", "Pd", "Pd", "Pd", "Pd", "Pd", "Pd", "Pd", "Pd", "Pd", "Pd", "Pd", "Pd", "Pd", "Pd", "Pd", "Pd", "Pd", "Pd", "Pd", "Pd", "Pd", "Pd", "Pd", "Pd", "Pd", "Pd", "Pd", "Pd", "Pd", "Pd", "Pd", "Pd", "Pd", "Pd", "Pd", "Pd", "Pd", "Pd", "Pd", "Pd", "Pd", "Pd", "Pd", "Pd", "Pd", "Pd", "Pd", "Pd", "Pd", "Pd", "Pd", "Pd", "Pd", "Pd", "Pd", "Pd", "Pd", "Pd", "Pd", "Pd", "Pd", "Pd"], "cell": [[8.290332, -2.763444, 0.0], [2.763444, 8.290332, 0.0], [0.0, 0.0, 20.149965]], "positions": [[8.561936, 2.984952, 16.293233], [3.117452, 2.924397, 16.293233], [2.974493, 5.665992, 16.293233], [0.293453, 0.078549, 16.293233], [8.57286, 0.150028, 16.050389], [9.954582, 4.295194, 18.257148], [4.439693, 4.324836, 18.194437], [7.22078, 1.519752, 18.194437], [1.634609, 1.543749, 18.194437], [1.652252, 4.265553, 18.194437], [0.287101, 0.160391, 0.010565], [8.57286, 0.150028, 0.010565], [8.568288, 2.90311, 0.010565], [3.03561, 2.918045, 0.010565], [3.056334, 5.672344, 0.010565], [1.634609, 1.543749, 1.976659], [1.652252, 4.265553, 1.976659], [9.954582, 4.295194, 1.913948], [4.439693, 4.324836, 1.976659], [7.22078, 1.519752, 1.976659], [3.117452, 2.924397, 3.877863], [2.974493, 5.665992, 3.877863], [5.820341, 2.841993, 3.877863], [8.57286, 0.150028, 4.120707], [8.561936, 2.984952, 3.877863], [8.244889, 2.03381, 13.952845], [2.16631, 3.241444, 13.952845], [9.954582, 4.295194, 14.19569], [6.689079, -0.177943, 13.952845], [0.6105, 1.029691, 13.952845], [1.948781, 5.15514, 12.051642], [4.143164, 3.435249, 12.051642], [6.331193, 1.816281, 12.051642], [8.57286, 0.150028, 11.988931], [8.051084, 4.010664, 12.051642], [6.627417, -0.123757, 10.085548], [0.556313, 0.968029, 10.085548], [8.299075, 2.095472, 10.085548], [2.227972, 3.187257, 10.085548], [9.954582, 4.295194, 10.085548], [8.57286, 0.150028, 8.182165], [2.524196, 1.24722, 8.119454], [1.948781, 5.15514, 8.119454], [4.143164, 3.435249, 8.119454], [6.331193, 1.816281, 8.119454], [2.16631, 3.241444, 6.21825], [9.954582, 4.295194, 5.975406], [6.689079, -0.177943, 6.21825], [0.6105, 1.029691, 6.21825], [8.244889, 2.03381, 6.21825], [3.035048, 0.221508, 16.293233], [8.64434, 5.687841, 16.293233], [5.737937, 0.139104, 16.293233], [5.820341, 2.841993, 16.293233], [5.809416, 5.676916, 16.050389], [4.427694, 1.53175, 18.257148], [7.203137, -1.202052, 18.194437], [4.457336, 7.04664, 18.194437], [7.161497, 4.307193, 18.194437], [4.415696, -1.261335, 18.194437], [5.813989, 2.923835, 0.010565], [5.809416, 5.676916, 0.010565], [3.0414, 0.139666, 0.010565], [8.562498, 5.681489, 0.010565], [5.819778, 0.145456, 0.010565], [7.161497, 4.307193, 1.976659], [4.415696, -1.261335, 1.976659], [4.427694, 1.53175, 1.913948], [7.203137, -1.202052, 1.976659], [4.457336, 7.04664, 1.976659], [8.64434, 5.687841, 3.877863], [5.737937, 0.139104, 3.877863], [0.293453, 0.078549, 3.877863], [5.809416, 5.676916, 4.120707], [3.035048, 0.221508, 3.877863], [2.718001, -0.729634, 13.952845], [7.693198, 6.004888, 13.952845], [4.427694, 1.53175, 14.19569], [3.925635, 5.348945, 13.952845], [6.137388, 3.793135, 13.952845], [4.712225, -0.371748, 12.051642], [6.906608, -2.091639, 12.051642], [3.567749, 7.343169, 12.051642], [5.809416, 5.676916, 11.988931], [2.524196, 1.24722, 12.051642], [3.863973, 5.403131, 10.085548], [6.083201, 3.731473, 10.085548], [2.772187, -0.667972, 10.085548], [7.75486, 5.950701, 10.085548], [4.427694, 1.53175, 10.085548], [5.809416, 5.676916, 8.182165], [8.051084, 4.010664, 8.119454], [4.712225, -0.371748, 8.119454], [6.906608, -2.091639, 8.119454], [3.567749, 7.343169, 8.119454], [7.693198, 6.004888, 6.21825], [4.427694, 1.53175, 5.975406], [3.925635, 5.348945, 6.21825], [6.137388, 3.793135, 6.21825], [2.718001, -0.729634, 6.21825]]}}, {"cell": "Σ5(100) twist boundary with one Hg", "site": "in place of one Pd, 0.0 Å from site 2, 12 neighbours at 2.86–2.90 Å and the next at 3.85", "energy_from_the_grain_eV": -0.31, "k_mesh": [4, 4, 2], "energy_eV": -705408.9854610466, "stress_GPa": [[1.6564, 0.0, -0.0], [0.0, 1.6564, -0.0], [-0.0, -0.0, -0.81]], "total_site_moment_bohr_magnetons": 0.0, "start_made_by": "relaxation in the learned potential PET-OMat", "start_angstrom": {"symbols": ["Pd", "Pd", "Pd", "Pd", "Pd", "Pd", "Pd", "Pd", "Pd", "Pd", "Pd", "Pd", "Pd", "Pd", "Pd", "Pd", "Pd", "Pd", "Pd", "Pd", "Pd", "Pd", "Pd", "Pd", "Pd", "Pd", "Pd", "Pd", "Pd", "Pd", "Pd", "Pd", "Pd", "Pd", "Pd", "Pd", "Pd", "Pd", "Pd", "Pd", "Pd", "Pd", "Pd", "Pd", "Pd", "Pd", "Pd", "Pd", "Pd", "Pd", "Pd", "Pd", "Pd", "Pd", "Pd", "Pd", "Pd", "Pd", "Pd", "Pd", "Pd", "Pd", "Pd", "Pd", "Pd", "Pd", "Pd", "Pd", "Pd", "Pd", "Pd", "Pd", "Pd", "Pd", "Pd", "Pd", "Pd", "Hg", "Pd", "Pd", "Pd", "Pd", "Pd", "Pd", "Pd", "Pd", "Pd", "Pd", "Pd", "Pd", "Pd", "Pd", "Pd", "Pd", "Pd", "Pd", "Pd", "Pd", "Pd", "Pd"], "cell": [[8.290332, -2.763444, 0.0], [2.763444, 8.290332, 0.0], [0.0, 0.0, 20.149965]], "positions": [[8.563471, 2.988127, 16.307286], [3.103269, 2.930845, 16.315345], [2.975503, 5.670279, 16.307286], [0.293352, 0.082311, 16.307286], [8.573577, 0.153497, 16.066628], [9.955299, 4.298663, 18.271333], [4.437991, 4.328473, 18.211853], [7.221665, 1.525639, 18.211853], [1.635158, 1.544799, 18.211853], [1.648009, 4.272567, 18.213568], [0.288667, 0.161787, 0.025704], [8.573577, 0.153497, 0.024708], [8.568156, 2.908651, 0.025704], [3.035098, 2.921896, 0.024125], [3.054979, 5.674964, 0.025704], [1.635628, 1.547402, 1.986311], [1.652337, 4.268577, 1.986483], [9.955299, 4.298663, 1.924714], [4.440594, 4.328003, 1.986311], [7.221195, 1.523036, 1.986311], [3.119718, 2.928399, 3.882907], [2.974554, 5.668962, 3.882455], [5.821591, 2.843913, 3.882907], [8.573577, 0.153497, 4.126344], [8.562155, 2.989077, 3.882455], [8.226553, 2.060829, 13.957548], [2.121026, 3.269132, 13.959982], [9.955299, 4.298663, 14.20166], [6.735797, -0.198694, 13.959982], [0.63027, 1.009609, 13.957548], [1.936273, 5.161373, 12.043016], [4.134586, 3.452928, 12.039461], [6.34612, 1.829044, 12.039461], [8.573577, 0.153497, 11.982543], [8.054566, 4.027358, 12.043016], [6.631767, -0.120567, 10.077397], [0.555003, 0.968706, 10.074674], [8.301819, 2.101732, 10.074674], [2.225056, 3.191005, 10.077397], [9.955299, 4.298663, 10.074405], [8.573577, 0.153497, 8.177237], [2.52587, 1.250102, 8.118129], [1.949848, 5.159493, 8.11219], [4.143294, 3.437761, 8.118129], [6.330953, 1.820337, 8.118129], [2.167089, 3.244646, 6.218946], [9.955299, 4.298663, 5.972846], [6.689734, -0.174208, 6.218946], [0.612987, 1.034285, 6.218007], [8.243836, 2.036153, 6.218007], [3.032785, 0.210077, 16.315345], [8.644764, 5.690491, 16.307286], [5.753554, 0.139593, 16.315345], [5.824038, 2.860361, 16.315345], [5.810133, 5.680385, 16.066628], [4.428411, 1.535219, 18.276666], [7.208814, -1.202129, 18.213568], [4.454508, 7.045149, 18.213568], [7.165759, 4.315621, 18.213568], [4.418832, -1.258035, 18.211853], [5.815089, 2.928532, 0.024125], [5.810133, 5.680385, 0.024708], [3.041734, 0.141906, 0.024125], [8.565287, 5.685806, 0.025704], [5.821724, 0.148542, 0.024125], [7.161769, 4.311294, 1.986483], [4.416229, -1.257564, 1.986311], [4.428411, 1.535219, 1.922741], [7.204486, -1.198138, 1.986483], [4.458498, 7.049476, 1.986483], [8.645713, 5.691808, 3.882455], [5.737105, 0.14204, 3.882907], [0.294668, 0.081361, 3.882455], [5.810133, 5.680385, 4.126344], [3.035232, 0.226525, 3.882907], [2.694499, -0.772166, 13.959982], [7.717465, 6.027409, 13.957548], [4.428411, 1.535219, 14.197165], [3.902802, 5.333361, 13.957548], [6.162324, 3.842604, 13.959982], [4.722236, -0.38249, 12.039461], [6.92055, -2.090935, 12.043016], [3.565701, 7.333412, 12.043016], [5.810133, 5.680385, 11.982543], [2.510703, 1.241394, 12.039461], [3.861899, 5.408627, 10.074674], [6.084197, 3.738574, 10.077397], [2.772625, -0.668136, 10.077397], [7.758368, 5.952142, 10.074674], [4.428411, 1.535219, 10.083667], [5.810133, 5.680385, 8.177237], [8.052686, 4.013783, 8.11219], [4.713529, -0.367323, 8.118129], [6.906975, -2.089055, 8.11219], [3.567581, 7.346987, 8.11219], [7.692789, 6.010127, 6.218007], [4.428411, 1.535219, 5.977522], [3.927477, 5.350644, 6.218007], [6.137838, 3.796542, 6.218946], [2.718985, -0.726104, 6.218946]]}, "relaxed_by_dft_angstrom": {"symbols": ["Pd", "Pd", "Pd", "Pd", "Pd", "Pd", "Pd", "Pd", "Pd", "Pd", "Pd", "Pd", "Pd", "Pd", "Pd", "Pd", "Pd", "Pd", "Pd", "Pd", "Pd", "Pd", "Pd", "Pd", "Pd", "Pd", "Pd", "Pd", "Pd", "Pd", "Pd", "Pd", "Pd", "Pd", "Pd", "Pd", "Pd", "Pd", "Pd", "Pd", "Pd", "Pd", "Pd", "Pd", "Pd", "Pd", "Pd", "Pd", "Pd", "Pd", "Pd", "Pd", "Pd", "Pd", "Pd", "Pd", "Pd", "Pd", "Pd", "Pd", "Pd", "Pd", "Pd", "Pd", "Pd", "Pd", "Pd", "Pd", "Pd", "Pd", "Pd", "Pd", "Pd", "Pd", "Pd", "Pd", "Pd", "Hg", "Pd", "Pd", "Pd", "Pd", "Pd", "Pd", "Pd", "Pd", "Pd", "Pd", "Pd", "Pd", "Pd", "Pd", "Pd", "Pd", "Pd", "Pd", "Pd", "Pd", "Pd", "Pd"], "cell": [[8.290332, -2.763444, 0.0], [2.763444, 8.290332, 0.0], [0.0, 0.0, 20.149965]], "positions": [[8.569025, 2.981661, 16.308825], [3.100976, 2.933529, 16.314715], [2.981969, 5.675833, 16.308825], [0.287798, 0.088777, 16.308825], [8.573577, 0.153497, 16.065584], [9.955299, 4.298663, 18.271767], [4.440201, 4.327901, 18.210355], [7.221093, 1.523429, 18.210355], [1.63573, 1.547009, 18.210355], [1.64875, 4.27363, 18.214382], [0.28966, 0.161281, 0.025773], [8.573577, 0.153497, 0.02459], [8.567162, 2.909157, 0.025773], [3.036422, 2.921824, 0.023199], [3.054473, 5.67397, 0.025773], [1.636043, 1.546681, 1.985815], [1.651145, 4.26797, 1.986302], [9.955299, 4.298663, 1.924893], [4.439873, 4.327588, 1.985815], [7.22078, 1.523757, 1.985815], [3.117912, 2.926986, 3.882855], [2.974246, 5.668467, 3.882389], [5.820179, 2.845719, 3.882855], [8.573577, 0.153497, 4.125568], [8.561659, 2.989384, 3.882389], [8.233356, 2.059184, 13.957425], [2.13193, 3.265695, 13.956595], [9.955299, 4.298663, 14.202391], [6.724892, -0.195257, 13.956595], [0.623467, 1.011254, 13.957425], [1.938785, 5.16144, 12.042754], [4.139528, 3.452583, 12.040946], [6.345775, 1.824102, 12.040946], [8.573577, 0.153497, 11.984977], [8.054632, 4.024846, 12.042754], [6.63101, -0.121814, 10.078742], [0.55555, 0.96973, 10.075806], [8.301273, 2.100708, 10.075806], [2.225813, 3.192252, 10.078742], [9.955299, 4.298663, 10.072898], [8.573577, 0.153497, 8.177488], [2.526161, 1.251289, 8.118468], [1.95027, 5.159198, 8.112073], [4.144482, 3.437469, 8.118468], [6.330662, 1.819149, 8.118468], [2.168393, 3.244483, 6.220063], [9.955299, 4.298663, 5.973402], [6.688429, -0.174045, 6.220063], [0.611763, 1.035347, 6.21788], [8.245059, 2.035091, 6.21788], [3.030102, 0.207784, 16.314715], [8.638298, 5.684937, 16.308825], [5.755846, 0.136909, 16.314715], [5.826721, 2.862654, 16.314715], [5.810133, 5.680385, 16.065584], [4.428411, 1.535219, 18.271789], [7.208073, -1.203192, 18.214382], [4.453445, 7.045889, 18.214382], [7.166822, 4.314881, 18.214382], [4.416622, -1.257462, 18.210355], [5.815017, 2.927208, 0.023199], [5.810133, 5.680385, 0.02459], [3.041806, 0.14323, 0.023199], [8.565794, 5.6868, 0.025773], [5.8204, 0.148614, 0.023199], [7.161163, 4.312485, 1.986302], [4.41695, -1.25715, 1.985815], [4.428411, 1.535219, 1.923078], [7.205678, -1.197532, 1.986302], [4.459104, 7.048285, 1.986302], [8.64602, 5.692303, 3.882389], [5.738911, 0.143452, 3.882855], [0.295164, 0.081054, 3.882389], [5.810133, 5.680385, 4.125568], [3.036644, 0.224719, 3.882855], [2.697936, -0.761262, 13.956595], [7.71582, 6.020607, 13.957425], [4.428411, 1.535219, 14.197196], [3.904447, 5.340164, 13.957425], [6.158887, 3.8317, 13.956595], [4.717295, -0.382145, 12.040946], [6.918038, -2.091002, 12.042754], [3.565634, 7.335924, 12.042754], [5.810133, 5.680385, 11.984977], [2.511047, 1.246336, 12.040946], [3.862923, 5.40808, 10.075806], [6.085444, 3.737817, 10.078742], [2.771379, -0.667379, 10.078742], [7.757344, 5.95269, 10.075806], [4.428411, 1.535219, 10.087553], [5.810133, 5.680385, 8.177488], [8.05239, 4.013361, 8.112073], [4.712341, -0.367031, 8.118468], [6.906553, -2.08876, 8.112073], [3.567876, 7.347409, 8.112073], [7.691728, 6.008903, 6.21788], [4.428411, 1.535219, 5.97636], [3.928539, 5.351867, 6.21788], [6.137676, 3.795237, 6.220063], [2.719147, -0.724799, 6.220063]]}}, {"cell": "Σ5(100) twist boundary with one Hg", "site": "in place of one Pd, 0.1 Å from site 1, with like sites only 2.55 Å apart, 10 neighbours at 2.61–2.92 Å and the next at 3.38", "energy_from_the_grain_eV": -0.162, "k_mesh": [4, 4, 2], "energy_eV": -705408.8348799604, "stress_GPa": [[1.6245, 0.0278, -0.1895], [0.0278, 1.5957, 0.0058], [-0.1895, 0.0058, -0.8986]], "total_site_moment_bohr_magnetons": 0.0, "start_made_by": "relaxation in the learned potential PET-OMat", "start_angstrom": {"symbols": ["Pd", "Pd", "Pd", "Pd", "Pd", "Pd", "Pd", "Pd", "Pd", "Pd", "Pd", "Pd", "Pd", "Pd", "Pd", "Pd", "Pd", "Pd", "Pd", "Pd", "Pd", "Pd", "Pd", "Pd", "Pd", "Pd", "Pd", "Pd", "Pd", "Pd", "Pd", "Pd", "Pd", "Pd", "Pd", "Pd", "Pd", "Pd", "Pd", "Pd", "Pd", "Pd", "Pd", "Pd", "Pd", "Pd", "Pd", "Pd", "Pd", "Pd", "Pd", "Hg", "Pd", "Pd", "Pd", "Pd", "Pd", "Pd", "Pd", "Pd", "Pd", "Pd", "Pd", "Pd", "Pd", "Pd", "Pd", "Pd", "Pd", "Pd", "Pd", "Pd", "Pd", "Pd", "Pd", "Pd", "Pd", "Pd", "Pd", "Pd", "Pd", "Pd", "Pd", "Pd", "Pd", "Pd", "Pd", "Pd", "Pd", "Pd", "Pd", "Pd", "Pd", "Pd", "Pd", "Pd", "Pd", "Pd", "Pd", "Pd"], "cell": [[8.290332, -2.763444, 0.0], [2.763444, 8.290332, 0.0], [0.0, 0.0, 20.149965]], "positions": [[8.607307, 2.934072, 16.311443], [3.15958, 2.93726, 16.292326], [3.001983, 5.660718, 16.307979], [0.44056, 0.04223, 16.28228], [8.603885, 0.117134, 16.057449], [10.014902, 4.296885, 18.2747], [4.481522, 4.341254, 18.218996], [7.269104, 1.549347, 18.23303], [1.695414, 1.546807, 18.206531], [1.700007, 4.261895, 18.217963], [0.336757, 0.171779, 0.028223], [8.625425, 0.163191, 0.036632], [8.616819, 2.921041, 0.029473], [3.078891, 2.931451, 0.036337], [3.105869, 5.680299, 0.03584], [1.674569, 1.558693, 2.00056], [1.69371, 4.277979, 1.99675], [9.993905, 4.311373, 1.928647], [4.483433, 4.336721, 1.996806], [7.263119, 1.535864, 1.988027], [3.154116, 2.94311, 3.901165], [3.008348, 5.683677, 3.879485], [5.862219, 2.850414, 3.889427], [8.590372, 0.157084, 4.130767], [8.601118, 2.996618, 3.88776], [8.19075, 2.013819, 13.96433], [2.131519, 3.226614, 13.961069], [9.931063, 4.252659, 14.161642], [6.62069, -0.198277, 13.952474], [0.534336, 1.031216, 13.93628], [1.904414, 5.13497, 12.04716], [4.094057, 3.421412, 12.040392], [6.287991, 1.800247, 12.042104], [8.525024, 0.145011, 11.988492], [8.00359, 3.984969, 12.035562], [6.580787, -0.130349, 10.079594], [0.509988, 0.964153, 10.082583], [8.257071, 2.083202, 10.079625], [2.18151, 3.176742, 10.081034], [9.909284, 4.284822, 10.08187], [8.533864, 0.146459, 8.180939], [2.483832, 1.240883, 8.115722], [1.905341, 5.148799, 8.114904], [4.100417, 3.426486, 8.120792], [6.292275, 1.808013, 8.119948], [2.132547, 3.234602, 6.219544], [9.9346, 4.292925, 5.983006], [6.653871, -0.187163, 6.22791], [0.566994, 1.031, 6.231126], [8.200924, 2.031957, 6.212343], [3.136037, 0.230893, 16.302774], [8.717832, 5.742042, 16.219239], [5.809707, 0.26277, 16.32987], [5.866802, 2.913095, 16.308192], [5.793133, 5.703433, 16.039581], [4.473574, 1.565355, 18.28543], [7.278137, -1.18404, 18.213238], [4.516904, 7.053878, 18.220805], [7.209431, 4.333859, 18.210648], [4.471912, -1.229361, 18.216068], [5.857253, 2.943288, 0.039101], [5.861172, 5.693411, 0.031871], [3.086669, 0.159239, 0.035547], [8.613991, 5.698051, 0.024871], [5.868352, 0.163068, 0.029929], [7.206289, 4.325297, 1.995586], [4.459985, -1.248764, 1.990374], [4.46475, 1.547387, 1.933021], [7.24574, -1.191353, 1.990966], [4.500399, 7.060958, 1.989491], [8.681197, 5.709298, 3.900644], [5.773848, 0.157905, 3.877628], [0.334186, 0.083879, 3.890208], [5.829524, 5.685094, 4.130392], [3.076156, 0.230044, 3.887689], [2.64776, -0.715755, 13.968343], [7.605499, 5.984761, 13.863491], [4.403916, 1.53452, 14.189299], [3.887759, 5.333731, 13.945231], [6.083449, 3.77509, 13.929958], [4.647646, -0.365789, 12.036361], [6.853827, -2.097699, 12.033958], [3.519581, 7.335747, 12.042601], [5.736317, 5.670248, 11.96154], [2.470375, 1.243102, 12.052354], [3.812046, 5.39305, 10.073346], [6.038064, 3.71968, 10.077731], [2.721164, -0.669341, 10.076821], [7.705239, 5.943447, 10.084426], [4.379649, 1.524754, 10.079053], [5.769955, 5.674149, 8.183904], [8.012444, 4.003247, 8.119899], [4.667438, -0.377632, 8.117181], [6.862105, -2.097908, 8.125147], [3.526179, 7.338258, 8.119814], [7.65939, 5.997019, 6.221931], [4.408883, 1.529195, 5.981223], [3.893, 5.340531, 6.227962], [6.096568, 3.793854, 6.23247], [2.67356, -0.731367, 6.212939]]}, "relaxed_by_dft_angstrom": {"symbols": ["Pd", "Pd", "Pd", "Pd", "Pd", "Pd", "Pd", "Pd", "Pd", "Pd", "Pd", "Pd", "Pd", "Pd", "Pd", "Pd", "Pd", "Pd", "Pd", "Pd", "Pd", "Pd", "Pd", "Pd", "Pd", "Pd", "Pd", "Pd", "Pd", "Pd", "Pd", "Pd", "Pd", "Pd", "Pd", "Pd", "Pd", "Pd", "Pd", "Pd", "Pd", "Pd", "Pd", "Pd", "Pd", "Pd", "Pd", "Pd", "Pd", "Pd", "Pd", "Hg", "Pd", "Pd", "Pd", "Pd", "Pd", "Pd", "Pd", "Pd", "Pd", "Pd", "Pd", "Pd", "Pd", "Pd", "Pd", "Pd", "Pd", "Pd", "Pd", "Pd", "Pd", "Pd", "Pd", "Pd", "Pd", "Pd", "Pd", "Pd", "Pd", "Pd", "Pd", "Pd", "Pd", "Pd", "Pd", "Pd", "Pd", "Pd", "Pd", "Pd", "Pd", "Pd", "Pd", "Pd", "Pd", "Pd", "Pd", "Pd"], "cell": [[8.290332, -2.763444, 0.0], [2.763444, 8.290332, 0.0], [0.0, 0.0, 20.149965]], "positions": [[8.609755, 2.933919, 16.313595], [3.154146, 2.933027, 16.292271], [3.006694, 5.65359, 16.312156], [0.420136, 0.042622, 16.281196], [8.597854, 0.119702, 16.055378], [10.013888, 4.292804, 18.275661], [4.482837, 4.337038, 18.219145], [7.266192, 1.543693, 18.228859], [1.691233, 1.545783, 18.202903], [1.697499, 4.260671, 18.217767], [0.336799, 0.1703, 0.027859], [8.623856, 0.162116, 0.034034], [8.615696, 2.919215, 0.02867], [3.078472, 2.92837, 0.036114], [3.106709, 5.676293, 0.035873], [1.673371, 1.559587, 2.001561], [1.695105, 4.276993, 1.996135], [9.994251, 4.311257, 1.925177], [4.486108, 4.334934, 1.998084], [7.262673, 1.534737, 1.986212], [3.154649, 2.943018, 3.901903], [3.011577, 5.68722, 3.878507], [5.866178, 2.847858, 3.889901], [8.58801, 0.1567, 4.12949], [8.606179, 2.992663, 3.884871], [8.18992, 2.025694, 13.963353], [2.130293, 3.232713, 13.962793], [9.935942, 4.264399, 14.166769], [6.62873, -0.18439, 13.942312], [0.538911, 1.033455, 13.93561], [1.901457, 5.140933, 12.048534], [4.092607, 3.425857, 12.042266], [6.2882, 1.806097, 12.040163], [8.530169, 0.151208, 11.987521], [8.004987, 3.992417, 12.038042], [6.58136, -0.129643, 10.082061], [0.513415, 0.966724, 10.082383], [8.257364, 2.086286, 10.079038], [2.182484, 3.179303, 10.079981], [9.910969, 4.287487, 10.082949], [8.534043, 0.147078, 8.180555], [2.484888, 1.239718, 8.114702], [1.904571, 5.14977, 8.114332], [4.101063, 3.426165, 8.12117], [6.293517, 1.808335, 8.121118], [2.133084, 3.231172, 6.220156], [9.93916, 4.294032, 5.982741], [6.655211, -0.188601, 6.227773], [0.566056, 1.028141, 6.232082], [8.201476, 2.032927, 6.211782], [3.126666, 0.225718, 16.303004], [8.698153, 5.728247, 16.235076], [5.809142, 0.247502, 16.325147], [5.864958, 2.906925, 16.30793], [5.788968, 5.699457, 16.039707], [4.47228, 1.561365, 18.280217], [7.274137, -1.189539, 18.208859], [4.510839, 7.053686, 18.219256], [7.208231, 4.330274, 18.212812], [4.465302, -1.230954, 18.213516], [5.856619, 2.939987, 0.038144], [5.860331, 5.693195, 0.031197], [3.084122, 0.15899, 0.034417], [8.612806, 5.698118, 0.018659], [5.864805, 0.161136, 0.026079], [7.207756, 4.325131, 1.993897], [4.459202, -1.249632, 1.990257], [4.463236, 1.545771, 1.934239], [7.243733, -1.191846, 1.987058], [4.500935, 7.060347, 1.98945], [8.680846, 5.706662, 3.898673], [5.774055, 0.157049, 3.876819], [0.332938, 0.086663, 3.887568], [5.829452, 5.682952, 4.129959], [3.07563, 0.227839, 3.888782], [2.656, -0.713586, 13.964908], [7.625527, 5.98601, 13.873694], [4.408618, 1.536376, 14.190657], [3.883737, 5.342997, 13.945317], [6.078073, 3.779918, 13.932368], [4.649971, -0.363502, 12.03909], [6.86031, -2.093502, 12.03424], [3.524044, 7.33827, 12.044323], [5.740507, 5.672448, 11.969439], [2.473136, 1.246863, 12.0532], [3.813311, 5.393446, 10.075518], [6.038954, 3.72397, 10.07989], [2.721945, -0.669241, 10.07891], [7.705839, 5.946516, 10.086459], [4.380256, 1.526785, 10.078874], [5.770024, 5.674863, 8.183935], [8.012178, 4.004689, 8.120298], [4.668579, -0.378119, 8.117225], [6.863469, -2.09775, 8.126487], [3.52755, 7.337155, 8.121221], [7.6623, 5.993437, 6.221881], [4.413452, 1.52794, 5.981525], [3.892405, 5.338702, 6.22825], [6.093924, 3.792568, 6.233655], [2.67547, -0.733995, 6.213592]]}}, {"cell": "Σ5(100) twist boundary with one Hg", "site": "in place of one Pd, 0.0 Å from site 3, with like sites only 2.72 Å apart, 12 neighbours at 2.74–2.89 Å and the next at 3.83", "energy_from_the_grain_eV": -0.077, "k_mesh": [4, 4, 2], "energy_eV": -705408.7504145, "stress_GPa": [[1.5909, -0.0077, -0.0572], [-0.0077, 1.6397, -0.0453], [-0.0572, -0.0453, -0.8862]], "total_site_moment_bohr_magnetons": 0.0, "start_made_by": "relaxation in the learned potential PET-OMat", "start_angstrom": {"symbols": ["Pd", "Pd", "Pd", "Pd", "Pd", "Pd", "Pd", "Pd", "Pd", "Pd", "Pd", "Pd", "Pd", "Pd", "Pd", "Pd", "Pd", "Pd", "Pd", "Pd", "Pd", "Pd", "Pd", "Pd", "Pd", "Pd", "Pd", "Pd", "Pd", "Pd", "Pd", "Pd", "Pd", "Pd", "Pd", "Pd", "Pd", "Pd", "Pd", "Pd", "Pd", "Pd", "Pd", "Pd", "Pd", "Pd", "Pd", "Pd", "Pd", "Pd", "Pd", "Pd", "Pd", "Pd", "Pd", "Pd", "Pd", "Pd", "Pd", "Pd", "Pd", "Pd", "Pd", "Pd", "Pd", "Pd", "Pd", "Pd", "Pd", "Pd", "Pd", "Pd", "Pd", "Pd", "Pd", "Pd", "Pd", "Pd", "Pd", "Pd", "Hg", "Pd", "Pd", "Pd", "Pd", "Pd", "Pd", "Pd", "Pd", "Pd", "Pd", "Pd", "Pd", "Pd", "Pd", "Pd", "Pd", "Pd", "Pd", "Pd"], "cell": [[8.290332, -2.763444, 0.0], [2.763444, 8.290332, 0.0], [0.0, 0.0, 20.149965]], "positions": [[8.575326, 2.996835, 16.307029], [3.125131, 2.947538, 16.305851], [2.989741, 5.685533, 16.312947], [0.314555, 0.091162, 16.310736], [8.588348, 0.162641, 16.079506], [9.969566, 4.306408, 18.273313], [4.451703, 4.337243, 18.210231], [7.234323, 1.534377, 18.210045], [1.650645, 1.558806, 18.209363], [1.665231, 4.280368, 18.210555], [0.301405, 0.17264, 0.021427], [8.585768, 0.162322, 0.021314], [8.579709, 2.91574, 0.021124], [3.047863, 2.930787, 0.021519], [3.068921, 5.684463, 0.021153], [1.646019, 1.555827, 1.983178], [1.662292, 4.276216, 1.981465], [9.964153, 4.307638, 1.918087], [4.451485, 4.335786, 1.980554], [7.231573, 1.531147, 1.980403], [3.129505, 2.937769, 3.879002], [2.983337, 5.677905, 3.871429], [5.830966, 2.850466, 3.876071], [8.576129, 0.157693, 4.119575], [8.571275, 2.99729, 3.876019], [8.246312, 2.043304, 13.96747], [2.142558, 3.230072, 13.965686], [9.963732, 4.289531, 14.210683], [6.722518, -0.177016, 13.99314], [0.598553, 1.021042, 13.963906], [1.937892, 5.144309, 12.052484], [4.121475, 3.415903, 12.052944], [6.345707, 1.839851, 12.050958], [8.552004, 0.156456, 11.990403], [8.055115, 4.013142, 12.055204], [6.632301, -0.121437, 10.059898], [0.54071, 0.964047, 10.075688], [8.294061, 2.098033, 10.074998], [2.20945, 3.184315, 10.077064], [9.951438, 4.287676, 10.079403], [8.571679, 0.151302, 8.165711], [2.512509, 1.244431, 8.109304], [1.939474, 5.152534, 8.106323], [4.129556, 3.438051, 8.104455], [6.321845, 1.816437, 8.108606], [2.156584, 3.239679, 6.207505], [9.949101, 4.295575, 5.965542], [6.68052, -0.181262, 6.21489], [0.600637, 1.030595, 6.213618], [8.232427, 2.032399, 6.205176], [3.054015, 0.234414, 16.314076], [8.670349, 5.704219, 16.31999], [5.75066, 0.154317, 16.317368], [5.832417, 2.854611, 16.312067], [5.819128, 5.676665, 16.073275], [4.439127, 1.546886, 18.270682], [7.220772, -1.188389, 18.212778], [4.472416, 7.059864, 18.210754], [7.175994, 4.318856, 18.208239], [4.42949, -1.25082, 18.209097], [5.826104, 2.936197, 0.020505], [5.822924, 5.688707, 0.020386], [3.054622, 0.152423, 0.020026], [8.57585, 5.694119, 0.019679], [5.831508, 0.15828, 0.019583], [7.172893, 4.320626, 1.982193], [4.426755, -1.249818, 1.981431], [4.437576, 1.543156, 1.918851], [7.213988, -1.19093, 1.980808], [4.469741, 7.058219, 1.980152], [8.654454, 5.703235, 3.881072], [5.746882, 0.151933, 3.87509], [0.303239, 0.086197, 3.875464], [5.814835, 5.686108, 4.120157], [3.044375, 0.232078, 3.879319], [2.65142, -0.760823, 14.003817], [7.685561, 5.952458, 13.991696], [4.411269, 1.555115, 14.236883], [3.904078, 5.308385, 13.968251], [6.124464, 3.777466, 13.960343], [4.688341, -0.367263, 12.089865], [6.919248, -2.106419, 12.059396], [3.562869, 7.319001, 12.054625], [5.785735, 5.641025, 11.99418], [2.4696, 1.252332, 12.053202], [3.850513, 5.388363, 10.078137], [6.075691, 3.72711, 10.075111], [2.739562, -0.681316, 10.063623], [7.750811, 5.932489, 10.068415], [4.408974, 1.545686, 10.063623], [5.79905, 5.671759, 8.172661], [8.04665, 4.002595, 8.10487], [4.700459, -0.373047, 8.110308], [6.896991, -2.095395, 8.110405], [3.550767, 7.3369, 8.104739], [7.684355, 6.00283, 6.214617], [4.422386, 1.533351, 5.970128], [3.917753, 5.347065, 6.208462], [6.128124, 3.795414, 6.214028], [2.706545, -0.730138, 6.211789]]}, "relaxed_by_dft_angstrom": {"symbols": ["Pd", "Pd", "Pd", "Pd", "Pd", "Pd", "Pd", "Pd", "Pd", "Pd", "Pd", "Pd", "Pd", "Pd", "Pd", "Pd", "Pd", "Pd", "Pd", "Pd", "Pd", "Pd", "Pd", "Pd", "Pd", "Pd", "Pd", "Pd", "Pd", "Pd", "Pd", "Pd", "Pd", "Pd", "Pd", "Pd", "Pd", "Pd", "Pd", "Pd", "Pd", "Pd", "Pd", "Pd", "Pd", "Pd", "Pd", "Pd", "Pd", "Pd", "Pd", "Pd", "Pd", "Pd", "Pd", "Pd", "Pd", "Pd", "Pd", "Pd", "Pd", "Pd", "Pd", "Pd", "Pd", "Pd", "Pd", "Pd", "Pd", "Pd", "Pd", "Pd", "Pd", "Pd", "Pd", "Pd", "Pd", "Pd", "Pd", "Pd", "Hg", "Pd", "Pd", "Pd", "Pd", "Pd", "Pd", "Pd", "Pd", "Pd", "Pd", "Pd", "Pd", "Pd", "Pd", "Pd", "Pd", "Pd", "Pd", "Pd"], "cell": [[8.290332, -2.763444, 0.0], [2.763444, 8.290332, 0.0], [0.0, 0.0, 20.149965]], "positions": [[8.57663, 2.999987, 16.305158], [3.121669, 2.942018, 16.305937], [2.990905, 5.683046, 16.312212], [0.313939, 0.093179, 16.310254], [8.588698, 0.164521, 16.078226], [9.968445, 4.307583, 18.269797], [4.451391, 4.335582, 18.208836], [7.234898, 1.536719, 18.20877], [1.650389, 1.558822, 18.209216], [1.665106, 4.280826, 18.208487], [0.300703, 0.172678, 0.020354], [8.585386, 0.163787, 0.020409], [8.579239, 2.91768, 0.020043], [3.048209, 2.930694, 0.021355], [3.067652, 5.684251, 0.02061], [1.645813, 1.555621, 1.982767], [1.6619, 4.276055, 1.981084], [9.963956, 4.307552, 1.91784], [4.45158, 4.335594, 1.980636], [7.231598, 1.531861, 1.980463], [3.12842, 2.935798, 3.87793], [2.984804, 5.678732, 3.871238], [5.830271, 2.850694, 3.877164], [8.576435, 0.155769, 4.117755], [8.572477, 2.995019, 3.876192], [8.246405, 2.044823, 13.967643], [2.146979, 3.230031, 13.9638], [9.964396, 4.294041, 14.20781], [6.71269, -0.176153, 13.990981], [0.593603, 1.022103, 13.961577], [1.937245, 5.146508, 12.053301], [4.121471, 3.417983, 12.052258], [6.341401, 1.83331, 12.05003], [8.551904, 0.15746, 11.993797], [8.052662, 4.012246, 12.053099], [6.629659, -0.124015, 10.063618], [0.544379, 0.964641, 10.077979], [8.291713, 2.095935, 10.076244], [2.210345, 3.183697, 10.078634], [9.94971, 4.289634, 10.080584], [8.574106, 0.150807, 8.166472], [2.513533, 1.244315, 8.108681], [1.939038, 5.151645, 8.106037], [4.131531, 3.438263, 8.106609], [6.322746, 1.813846, 8.111556], [2.158914, 3.237922, 6.207585], [9.950991, 4.295252, 5.96684], [6.681856, -0.182144, 6.216925], [0.601977, 1.029504, 6.213514], [8.234008, 2.031626, 6.205783], [3.053732, 0.226808, 16.318425], [8.668923, 5.709553, 16.3163], [5.754643, 0.157034, 16.320623], [5.833863, 2.857539, 16.31001], [5.817615, 5.675348, 16.071046], [4.439536, 1.548016, 18.269382], [7.221176, -1.187367, 18.212327], [4.469444, 7.058184, 18.20969], [7.176057, 4.32169, 18.205445], [4.428445, -1.250018, 18.208079], [5.826592, 2.93629, 0.019814], [5.822632, 5.688034, 0.019091], [3.05343, 0.151871, 0.018855], [8.575254, 5.695485, 0.018897], [5.830515, 0.158722, 0.019058], [7.172476, 4.320657, 1.982522], [4.426007, -1.250081, 1.98212], [4.437569, 1.542071, 1.919176], [7.2131, -1.190493, 1.980007], [4.469764, 7.058151, 1.979751], [8.653744, 5.70169, 3.881417], [5.748092, 0.151769, 3.876747], [0.302441, 0.087165, 3.87489], [5.81601, 5.684243, 4.121443], [3.044831, 0.229815, 3.880401], [2.662081, -0.75393, 13.999918], [7.684527, 5.947919, 13.985163], [4.413048, 1.551853, 14.236061], [3.903716, 5.317588, 13.967103], [6.117835, 3.773671, 13.954094], [4.685199, -0.367016, 12.091433], [6.917286, -2.103612, 12.05858], [3.564808, 7.321488, 12.05371], [5.785058, 5.643557, 11.995334], [2.473274, 1.25325, 12.054454], [3.849911, 5.390612, 10.078442], [6.073743, 3.727351, 10.07749], [2.74258, -0.680414, 10.06603], [7.749021, 5.937855, 10.07437], [4.408291, 1.540757, 10.066433], [5.800036, 5.67167, 8.173715], [8.045711, 4.002023, 8.108021], [4.700378, -0.37482, 8.112857], [6.898398, -2.094663, 8.113241], [3.550262, 7.336702, 8.104907], [7.687538, 5.998899, 6.217157], [4.424608, 1.53312, 5.972145], [3.918517, 5.346167, 6.208658], [6.128101, 3.792525, 6.216708], [2.710867, -0.732414, 6.213539]]}}], "run_times": ["r²SCAN equation of state in the DFT code (1 atoms): 6 s on 16 vCPUs (AMD EPYC).", "vibrations with the learned potential PET-OMat (108 atoms): 68 s on 16 vCPUs (Intel Xeon).", "search for sites, and vibrations, with the learned potential PET-OMat, 4 runs (88 to 108 atoms): 67 to 222 s each on 16 vCPUs (AMD EPYC, Intel Xeon).", "r²SCAN relaxation, 14 runs (88 to 108 atoms): 31 to 1,664 s each on 16 vCPUs (AMD EPYC, Intel Xeon).", "search for the boundary's structure with the learned potential PET-OMat, 3 runs (88 to 100 atoms): 54 to 67 s each on 16 vCPUs (AMD EPYC, Intel Xeon)."]}